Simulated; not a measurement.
{"series": "N atoms in place of O in amorphous In–Ga oxide (In:Ga = 1:5)", "what_changes": "the site, named by the metals about the O that was taken out", "about": "These values are gathered from the members' own records, and the series may have further members that aren't given here. A pair of members is compared in the methods that have both. The methods disagree on it if two put it in opposite orders, each by more than any stated margin, and it's otherwise too close to tell if one is within that margin. Signs are counted likewise. A percentage is null where the mean size is within the margin. Agreement between methods doesn't show that they're right.", "quantities": [{"quantity": "the level (+1/−1) from the conduction edge, in eV", "methods_and_checks": ["Plane-wave PAW DFT in our DFT code, in periodic amorphous cells of about 72 metal atoms that a learned potential quenched and r²SCAN relaxed. r²SCAN found the structures, and the hybrids are single points there. DD-PBE0 has 1/ε∞ of exact exchange, and HISS is a double range-separated hybrid. Each site is an O that was chosen at random, apart from its cell's others. \"HSE06, relaxed\" is no single point, but has each structure converged again in HSE06. At each charge DFT relaxed starting structures about the site. Where a first round of those gave a form of the wanted sort, with an even number of electrons, a learned potential proposed more. The lowest form of that sort was taken, which needn't be the lowest in the cell. Where hops were searched, it then settled, step by step, into any lower minimum that it reaches with its charge kept, either over less than 0.2 eV or, if that minimum is no hop away, by a way no higher than its lowest hop. The film wasn't annealed about it. At −1 it's the ion N³⁻ at the chosen O's site, or within 2.5 Å of it. At 0 that N has one hole, and at +1 it's bonded to a neighbouring O, wherever the two then lie. A lone N with two holes, or one that is bonded to several O, wasn't searched. A single hole counts as trapped if two atoms have at least 0.45 of its spin in r²SCAN, by Hirshfeld's moments. r²SCAN tends to spread a hole, and to distort the film too little about it. It may find none where a hybrid would, and the hybrids' single points may bind one too weakly. That, or a missed form, would make the correlation energy U too low. A formation energy has the Fermi level at the same method's conduction edge, counts N from ½N₂ and O from ½O₂ at rest, and has Kumagai and Oba's correction for a charge's images. A level (q/q′) is the Fermi level at which those charges' lowest forms tie. Unless they say otherwise, levels are counted from the same method's conduction edge in the perfect cell, with its atoms at rest, so a positive one is in the band. The valence edge is that cell's highest filled level, and a level under it means that the holes would rather be in the band. Two charges' forms may lie at different places, and what is calculated from both then includes the energy of that move. A site that has no such form, as one that traps nothing, has no value. At 30 sites of ten such defects in three compositions, r²SCAN's search was repeated with up to twice the starts and other random shakes. Of their 55 forms, 51 kept their energy within 0.05 eV. The other four differed by 0.3 to 0.5 eV (20 to 35% of r²SCAN's mean gap), two each way, so a search can miss a lower form. In cells four times as large, relaxed again in r²SCAN at the lower cutoff and with no new search, 55 formation energies moved by 0.13 eV, and 39 levels by 0.12 (root mean squares; both about 9% of that gap). Those of charged added O, of two holes and of two trapped electrons moved by up to 0.5. At the same structures, 16 r²SCAN levels differed in VASP by 0.04 eV, and 47 formation energies by 0.08 (root mean squares; 3 and 6% of that gap). From each method's conduction edge, 27 two-electron levels of added O, and of N, F or Cl in an O's place, lay on average 0.60 eV higher in r²SCAN than in the RPA with G₀W₀'s edge, and 0.42 higher in HSE06 (20 and 14% of G₀W₀'s gap). DD-PBE0's and HISS's differed from the RPA's by 2 and 4% of it (root mean squares). No energy or level of this defect in an amorphous film was compared with a measurement, so those and their trends with composition are unchecked. In crystals, the enthalpies of making Zn₃N₂, GaN and InN from their metals' oxides and N₂, with O₂ given off, were compared with measured ones, at 298 K and with r²SCAN's harmonic modes. HSE06's were 8% too low (0.39 eV for each N; a root mean square), which misses our bar of 0.2 eV, DD-PBE0's 8%, r²SCAN's 6% and HISS's 3%. HSE06's changes between metals were off by 22% of the measured changes, within our bar of 50%. In crystalline ZnO, the (0/−1) level's depth under the conduction edge was compared with a measured optical threshold. HSE06's was 45% too shallow (0.95 eV), which misses our bar of 0.3 eV, r²SCAN's 72%, DD-PBE0's 30% and HISS's 27%, though a threshold can overstate a level's depth. There HSE06 puts most of the neutral form's hole on N, as is observed. The level's change between oxides is unchecked. HSE06's gap of amorphous InGaZnO₄ is 21% under measured ones, and DD-PBE0's and HISS's are 8 to 9% over."], "members": [{"member": "cell 1, site 114 (Ga3)", "note": "Its charges' forms lie 2.4 Å apart.", "r²SCAN": -0.86, "HSE06": -1.02, "DD-PBE0": -1.49, "HISS": -1.32, "HSE06, relaxed": -1.04}, {"member": "cell 1, site 81 (InGa3)", "r²SCAN": -1.43, "HSE06": -1.64, "DD-PBE0": -2.14, "HISS": -2.06, "HSE06, relaxed": -1.67}, {"member": "cell 2, site 125 (Ga3)", "note": "Its charges' forms lie 2.4 Å apart.", "r²SCAN": -1.19, "HSE06": -1.4, "DD-PBE0": -1.91, "HISS": -1.86, "HSE06, relaxed": -1.42}, {"member": "cell 2, site 98 (Ga3)", "r²SCAN": -0.49, "HSE06": -0.71, "DD-PBE0": -1.23, "HISS": -1.17, "HSE06, relaxed": -0.73}, {"member": "cell 3, site 161 (Ga3)", "note": "Its defect led to a lower form of the cell.", "r²SCAN": -0.62, "HSE06": -0.85, "DD-PBE0": -1.36, "HISS": -1.29, "HSE06, relaxed": -0.87}, {"member": "cell 3, site 95 (Ga3)", "r²SCAN": -0.85, "HSE06": -1.04, "DD-PBE0": -1.57, "HISS": -1.58, "HSE06, relaxed": -1.07}, {"member": "cell 4, site 140 (Ga4)", "r²SCAN": -1.23, "HSE06": -1.45, "DD-PBE0": -1.96, "HISS": -1.88, "HSE06, relaxed": -1.45}, {"member": "cell 4, site 73 (Ga3)", "note": "Its defect led to a lower form of the cell.", "r²SCAN": -1.19, "HSE06": -1.33, "DD-PBE0": -1.79, "HISS": -1.6, "HSE06, relaxed": -1.36}, {"member": "cell 5, site 119 (InGa2)", "r²SCAN": -1.14, "HSE06": -1.4, "DD-PBE0": -1.94, "HISS": -1.93, "HSE06, relaxed": -1.44}, {"member": "cell 5, site 147 (Ga3)", "r²SCAN": -1.36, "HSE06": -1.62, "DD-PBE0": -2.15, "HISS": -2.11, "HSE06, relaxed": -1.66}, {"member": "cell 6, site 101 (InGa2)", "r²SCAN": -0.43, "HSE06": -0.62, "DD-PBE0": -1.12, "HISS": -0.98, "HSE06, relaxed": -0.65}, {"member": "cell 6, site 141 (InGa2)", "note": "Its defect led to a lower form of the cell.", "r²SCAN": -1.27, "HSE06": -1.6, "DD-PBE0": -2.17, "HISS": -2.24, "HSE06, relaxed": -1.63}, {"member": "cell 7, site 85 (InGa2)", "r²SCAN": -1.27, "HSE06": -1.44, "DD-PBE0": -1.92, "HISS": -1.77, "HSE06, relaxed": -1.47}, {"member": "cell 7, site 94 (Ga3)", "r²SCAN": -0.55, "HSE06": -0.77, "DD-PBE0": -1.29, "HISS": -1.24, "HSE06, relaxed": -0.8}, {"member": "cell 8, site 93 (InGa2)", "r²SCAN": -1.09, "HSE06": -1.31, "DD-PBE0": -1.84, "HISS": -1.81, "HSE06, relaxed": -1.34}, {"member": "cell 8, site 99 (InGa2)", "r²SCAN": -0.97, "HSE06": -1.12, "DD-PBE0": -1.6, "HISS": -1.51, "HSE06, relaxed": -1.15}], "agreement": {"margin": 0.05, "all methods": {"on_each_member's_sign": {"agree": 16, "disagree": 0}, "on_each_pair's_order": {"agree": 97, "disagree": 6, "too_close_to_tell": 17}}, "HSE06 against r²SCAN": {"on_each_member's_sign": {"agree": 16, "disagree": 0}, "on_each_pair's_order": {"agree": 103, "disagree": 0, "too_close_to_tell": 17}, "mean_difference": -0.211, "mean_absolute_difference_as_percent_of_the_mean_size": 21.2, "mean_absolute_difference_in_changes_between_members_as_percent_of_their_mean_size": 14.0}, "DD-PBE0 against r²SCAN": {"on_each_member's_sign": {"agree": 16, "disagree": 0}, "on_each_pair's_order": {"agree": 102, "disagree": 0, "too_close_to_tell": 18}, "mean_difference": -0.721, "mean_absolute_difference_as_percent_of_the_mean_size": 72.4, "mean_absolute_difference_in_changes_between_members_as_percent_of_their_mean_size": 22.0}, "HISS against r²SCAN": {"on_each_member's_sign": {"agree": 16, "disagree": 0}, "on_each_pair's_order": {"agree": 97, "disagree": 6, "too_close_to_tell": 17}, "mean_difference": -0.651, "mean_absolute_difference_as_percent_of_the_mean_size": 65.3, "mean_absolute_difference_in_changes_between_members_as_percent_of_their_mean_size": 41.5}, "HSE06, relaxed against r²SCAN": {"on_each_member's_sign": {"agree": 16, "disagree": 0}, "on_each_pair's_order": {"agree": 103, "disagree": 0, "too_close_to_tell": 17}, "mean_difference": -0.238, "mean_absolute_difference_as_percent_of_the_mean_size": 23.9, "mean_absolute_difference_in_changes_between_members_as_percent_of_their_mean_size": 14.7}}}, {"quantity": "the level (+1/0) from the conduction edge, in eV", "methods_and_checks": ["Plane-wave PAW DFT in our DFT code, in periodic amorphous cells of about 72 metal atoms that a learned potential quenched and r²SCAN relaxed. r²SCAN found the structures, and the hybrids are single points there. DD-PBE0 has 1/ε∞ of exact exchange, and HISS is a double range-separated hybrid. Each site is an O that was chosen at random, apart from its cell's others. \"HSE06, relaxed\" is no single point, but has each structure converged again in HSE06. At each charge DFT relaxed starting structures about the site. Where a first round of those gave a form of the wanted sort, with an even number of electrons, a learned potential proposed more. The lowest form of that sort was taken, which needn't be the lowest in the cell. Where hops were searched, it then settled, step by step, into any lower minimum that it reaches with its charge kept, either over less than 0.2 eV or, if that minimum is no hop away, by a way no higher than its lowest hop. The film wasn't annealed about it. At −1 it's the ion N³⁻ at the chosen O's site, or within 2.5 Å of it. At 0 that N has one hole, and at +1 it's bonded to a neighbouring O, wherever the two then lie. A lone N with two holes, or one that is bonded to several O, wasn't searched. A single hole counts as trapped if two atoms have at least 0.45 of its spin in r²SCAN, by Hirshfeld's moments. r²SCAN tends to spread a hole, and to distort the film too little about it. It may find none where a hybrid would, and the hybrids' single points may bind one too weakly. That, or a missed form, would make the correlation energy U too low. A formation energy has the Fermi level at the same method's conduction edge, counts N from ½N₂ and O from ½O₂ at rest, and has Kumagai and Oba's correction for a charge's images. A level (q/q′) is the Fermi level at which those charges' lowest forms tie. Unless they say otherwise, levels are counted from the same method's conduction edge in the perfect cell, with its atoms at rest, so a positive one is in the band. The valence edge is that cell's highest filled level, and a level under it means that the holes would rather be in the band. Two charges' forms may lie at different places, and what is calculated from both then includes the energy of that move. A site that has no such form, as one that traps nothing, has no value. At 30 sites of ten such defects in three compositions, r²SCAN's search was repeated with up to twice the starts and other random shakes. Of their 55 forms, 51 kept their energy within 0.05 eV. The other four differed by 0.3 to 0.5 eV (20 to 35% of r²SCAN's mean gap), two each way, so a search can miss a lower form. In cells four times as large, relaxed again in r²SCAN at the lower cutoff and with no new search, 55 formation energies moved by 0.13 eV, and 39 levels by 0.12 (root mean squares; both about 9% of that gap). Those of charged added O, of two holes and of two trapped electrons moved by up to 0.5. At the same structures, 16 r²SCAN levels differed in VASP by 0.04 eV, and 47 formation energies by 0.08 (root mean squares; 3 and 6% of that gap). From each method's conduction edge, 27 two-electron levels of added O, and of N, F or Cl in an O's place, lay on average 0.60 eV higher in r²SCAN than in the RPA with G₀W₀'s edge, and 0.42 higher in HSE06 (20 and 14% of G₀W₀'s gap). DD-PBE0's and HISS's differed from the RPA's by 2 and 4% of it (root mean squares). No energy or level of this defect in an amorphous film was compared with a measurement, so those and their trends with composition are unchecked. In crystals, the enthalpies of making Zn₃N₂, GaN and InN from their metals' oxides and N₂, with O₂ given off, were compared with measured ones, at 298 K and with r²SCAN's harmonic modes. HSE06's were 8% too low (0.39 eV for each N; a root mean square), which misses our bar of 0.2 eV, DD-PBE0's 8%, r²SCAN's 6% and HISS's 3%. HSE06's changes between metals were off by 22% of the measured changes, within our bar of 50%. In crystalline ZnO, the (0/−1) level's depth under the conduction edge was compared with a measured optical threshold. HSE06's was 45% too shallow (0.95 eV), which misses our bar of 0.3 eV, r²SCAN's 72%, DD-PBE0's 30% and HISS's 27%, though a threshold can overstate a level's depth. There HSE06 puts most of the neutral form's hole on N, as is observed. The level's change between oxides is unchecked. HSE06's gap of amorphous InGaZnO₄ is 21% under measured ones, and DD-PBE0's and HISS's are 8 to 9% over."], "members": [{"member": "cell 1, site 114 (Ga3)", "r²SCAN": -0.85, "HSE06": -0.86, "DD-PBE0": -1.36, "HISS": -1.3, "HSE06, relaxed": -0.88}, {"member": "cell 1, site 81 (InGa3)", "r²SCAN": -1.34, "HSE06": -1.38, "DD-PBE0": -1.89, "HISS": -1.86, "HSE06, relaxed": -1.4}, {"member": "cell 2, site 125 (Ga3)", "note": "Its charges' forms lie 2.4 Å apart.", "r²SCAN": -1.81, "HSE06": -1.95, "DD-PBE0": -2.51, "HISS": -2.6, "HSE06, relaxed": -1.95}, {"member": "cell 2, site 98 (Ga3)", "r²SCAN": -0.64, "HSE06": -0.79, "DD-PBE0": -1.38, "HISS": -1.46, "HSE06, relaxed": -0.8}, {"member": "cell 3, site 161 (Ga3)", "note": "Its defect led to a lower form of the cell.", "r²SCAN": -0.96, "HSE06": -1.05, "DD-PBE0": -1.59, "HISS": -1.62, "HSE06, relaxed": -1.06}, {"member": "cell 3, site 95 (Ga3)", "r²SCAN": -0.85, "HSE06": -0.88, "DD-PBE0": -1.45, "HISS": -1.56, "HSE06, relaxed": -0.92}, {"member": "cell 4, site 140 (Ga4)", "r²SCAN": -1.38, "HSE06": -1.51, "DD-PBE0": -2.09, "HISS": -2.2, "HSE06, relaxed": -1.48}, {"member": "cell 4, site 73 (Ga3)", "note": "Its defect led to a lower form of the cell.", "r²SCAN": -1.36, "HSE06": -1.35, "DD-PBE0": -1.82, "HISS": -1.67, "HSE06, relaxed": -1.38}, {"member": "cell 5, site 119 (InGa2)", "r²SCAN": -1.55, "HSE06": -1.74, "DD-PBE0": -2.36, "HISS": -2.51, "HSE06, relaxed": -1.78}, {"member": "cell 5, site 147 (Ga3)", "r²SCAN": -1.28, "HSE06": -1.35, "DD-PBE0": -1.89, "HISS": -1.91, "HSE06, relaxed": -1.39}, {"member": "cell 6, site 101 (InGa2)", "r²SCAN": -0.54, "HSE06": -0.65, "DD-PBE0": -1.22, "HISS": -1.27, "HSE06, relaxed": -0.67}, {"member": "cell 6, site 141 (InGa2)", "note": "Its defect led to a lower form of the cell.", "r²SCAN": -1.83, "HSE06": -2.17, "DD-PBE0": -2.84, "HISS": -3.13, "HSE06, relaxed": -2.19}, {"member": "cell 7, site 85 (InGa2)", "r²SCAN": -1.25, "HSE06": -1.24, "DD-PBE0": -1.72, "HISS": -1.57, "HSE06, relaxed": -1.27}, {"member": "cell 7, site 94 (Ga3)", "r²SCAN": -0.89, "HSE06": -1.05, "DD-PBE0": -1.63, "HISS": -1.71, "HSE06, relaxed": -1.06}, {"member": "cell 8, site 93 (InGa2)", "r²SCAN": -1.43, "HSE06": -1.55, "DD-PBE0": -2.14, "HISS": -2.23, "HSE06, relaxed": -1.58}, {"member": "cell 8, site 99 (InGa2)", "r²SCAN": -1.01, "HSE06": -0.99, "DD-PBE0": -1.48, "HISS": -1.45, "HSE06, relaxed": -1.02}], "agreement": {"margin": 0.05, "all methods": {"on_each_member's_sign": {"agree": 16, "disagree": 0}, "on_each_pair's_order": {"agree": 97, "disagree": 6, "too_close_to_tell": 17}}, "HSE06 against r²SCAN": {"on_each_member's_sign": {"agree": 16, "disagree": 0}, "on_each_pair's_order": {"agree": 106, "disagree": 1, "too_close_to_tell": 13}, "mean_difference": -0.0963, "mean_absolute_difference_as_percent_of_the_mean_size": 8.5, "mean_absolute_difference_in_changes_between_members_as_percent_of_their_mean_size": 23.2}, "DD-PBE0 against r²SCAN": {"on_each_member's_sign": {"agree": 16, "disagree": 0}, "on_each_pair's_order": {"agree": 104, "disagree": 2, "too_close_to_tell": 14}, "mean_difference": -0.65, "mean_absolute_difference_as_percent_of_the_mean_size": 54.8, "mean_absolute_difference_in_changes_between_members_as_percent_of_their_mean_size": 36.5}, "HISS against r²SCAN": {"on_each_member's_sign": {"agree": 16, "disagree": 0}, "on_each_pair's_order": {"agree": 97, "disagree": 6, "too_close_to_tell": 17}, "mean_difference": -0.693, "mean_absolute_difference_as_percent_of_the_mean_size": 58.4, "mean_absolute_difference_in_changes_between_members_as_percent_of_their_mean_size": 63.1}, "HSE06, relaxed against r²SCAN": {"on_each_member's_sign": {"agree": 16, "disagree": 0}, "on_each_pair's_order": {"agree": 106, "disagree": 0, "too_close_to_tell": 14}, "mean_difference": -0.116, "mean_absolute_difference_as_percent_of_the_mean_size": 9.8, "mean_absolute_difference_in_changes_between_members_as_percent_of_their_mean_size": 22.0}}}, {"quantity": "the level (0/−1) from the conduction edge, in eV", "methods_and_checks": ["Plane-wave PAW DFT in our DFT code, in periodic amorphous cells of about 72 metal atoms that a learned potential quenched and r²SCAN relaxed. r²SCAN found the structures, and the hybrids are single points there. DD-PBE0 has 1/ε∞ of exact exchange, and HISS is a double range-separated hybrid. Each site is an O that was chosen at random, apart from its cell's others. \"HSE06, relaxed\" is no single point, but has each structure converged again in HSE06. At each charge DFT relaxed starting structures about the site. Where a first round of those gave a form of the wanted sort, with an even number of electrons, a learned potential proposed more. The lowest form of that sort was taken, which needn't be the lowest in the cell. Where hops were searched, it then settled, step by step, into any lower minimum that it reaches with its charge kept, either over less than 0.2 eV or, if that minimum is no hop away, by a way no higher than its lowest hop. The film wasn't annealed about it. At −1 it's the ion N³⁻ at the chosen O's site, or within 2.5 Å of it. At 0 that N has one hole, and at +1 it's bonded to a neighbouring O, wherever the two then lie. A lone N with two holes, or one that is bonded to several O, wasn't searched. A single hole counts as trapped if two atoms have at least 0.45 of its spin in r²SCAN, by Hirshfeld's moments. r²SCAN tends to spread a hole, and to distort the film too little about it. It may find none where a hybrid would, and the hybrids' single points may bind one too weakly. That, or a missed form, would make the correlation energy U too low. A formation energy has the Fermi level at the same method's conduction edge, counts N from ½N₂ and O from ½O₂ at rest, and has Kumagai and Oba's correction for a charge's images. A level (q/q′) is the Fermi level at which those charges' lowest forms tie. Unless they say otherwise, levels are counted from the same method's conduction edge in the perfect cell, with its atoms at rest, so a positive one is in the band. The valence edge is that cell's highest filled level, and a level under it means that the holes would rather be in the band. Two charges' forms may lie at different places, and what is calculated from both then includes the energy of that move. A site that has no such form, as one that traps nothing, has no value. At 30 sites of ten such defects in three compositions, r²SCAN's search was repeated with up to twice the starts and other random shakes. Of their 55 forms, 51 kept their energy within 0.05 eV. The other four differed by 0.3 to 0.5 eV (20 to 35% of r²SCAN's mean gap), two each way, so a search can miss a lower form. In cells four times as large, relaxed again in r²SCAN at the lower cutoff and with no new search, 55 formation energies moved by 0.13 eV, and 39 levels by 0.12 (root mean squares; both about 9% of that gap). Those of charged added O, of two holes and of two trapped electrons moved by up to 0.5. At the same structures, 16 r²SCAN levels differed in VASP by 0.04 eV, and 47 formation energies by 0.08 (root mean squares; 3 and 6% of that gap). From each method's conduction edge, 27 two-electron levels of added O, and of N, F or Cl in an O's place, lay on average 0.60 eV higher in r²SCAN than in the RPA with G₀W₀'s edge, and 0.42 higher in HSE06 (20 and 14% of G₀W₀'s gap). DD-PBE0's and HISS's differed from the RPA's by 2 and 4% of it (root mean squares). No energy or level of this defect in an amorphous film was compared with a measurement, so those and their trends with composition are unchecked. In crystals, the enthalpies of making Zn₃N₂, GaN and InN from their metals' oxides and N₂, with O₂ given off, were compared with measured ones, at 298 K and with r²SCAN's harmonic modes. HSE06's were 8% too low (0.39 eV for each N; a root mean square), which misses our bar of 0.2 eV, DD-PBE0's 8%, r²SCAN's 6% and HISS's 3%. HSE06's changes between metals were off by 22% of the measured changes, within our bar of 50%. In crystalline ZnO, the (0/−1) level's depth under the conduction edge was compared with a measured optical threshold. HSE06's was 45% too shallow (0.95 eV), which misses our bar of 0.3 eV, r²SCAN's 72%, DD-PBE0's 30% and HISS's 27%, though a threshold can overstate a level's depth. There HSE06 puts most of the neutral form's hole on N, as is observed. The level's change between oxides is unchecked. HSE06's gap of amorphous InGaZnO₄ is 21% under measured ones, and DD-PBE0's and HISS's are 8 to 9% over."], "members": [{"member": "cell 1, site 114 (Ga3)", "r²SCAN": -0.87, "HSE06": -1.18, "DD-PBE0": -1.61, "HISS": -1.35, "HSE06, relaxed": -1.21}, {"member": "cell 1, site 81 (InGa3)", "r²SCAN": -1.52, "HSE06": -1.9, "DD-PBE0": -2.39, "HISS": -2.26, "HSE06, relaxed": -1.93}, {"member": "cell 2, site 125 (Ga3)", "r²SCAN": -0.57, "HSE06": -0.86, "DD-PBE0": -1.31, "HISS": -1.12, "HSE06, relaxed": -0.89}, {"member": "cell 2, site 98 (Ga3)", "r²SCAN": -0.34, "HSE06": -0.64, "DD-PBE0": -1.09, "HISS": -0.88, "HSE06, relaxed": -0.67}, {"member": "cell 3, site 161 (Ga3)", "note": "Its defect led to a lower form of the cell.", "r²SCAN": -0.28, "HSE06": -0.65, "DD-PBE0": -1.13, "HISS": -0.96, "HSE06, relaxed": -0.68}, {"member": "cell 3, site 95 (Ga3)", "r²SCAN": -0.84, "HSE06": -1.19, "DD-PBE0": -1.69, "HISS": -1.6, "HSE06, relaxed": -1.22}, {"member": "cell 4, site 140 (Ga4)", "r²SCAN": -1.09, "HSE06": -1.39, "DD-PBE0": -1.83, "HISS": -1.56, "HSE06, relaxed": -1.42}, {"member": "cell 4, site 73 (Ga3)", "note": "Its defect led to a lower form of the cell.", "r²SCAN": -1.01, "HSE06": -1.31, "DD-PBE0": -1.76, "HISS": -1.53, "HSE06, relaxed": -1.34}, {"member": "cell 5, site 119 (InGa2)", "r²SCAN": -0.73, "HSE06": -1.05, "DD-PBE0": -1.51, "HISS": -1.35, "HSE06, relaxed": -1.09}, {"member": "cell 5, site 147 (Ga3)", "r²SCAN": -1.45, "HSE06": -1.89, "DD-PBE0": -2.4, "HISS": -2.31, "HSE06, relaxed": -1.93}, {"member": "cell 6, site 101 (InGa2)", "r²SCAN": -0.32, "HSE06": -0.6, "DD-PBE0": -1.01, "HISS": -0.69, "HSE06, relaxed": -0.63}, {"member": "cell 6, site 141 (InGa2)", "note": "Its defect led to a lower form of the cell.", "r²SCAN": -0.71, "HSE06": -1.04, "DD-PBE0": -1.51, "HISS": -1.35, "HSE06, relaxed": -1.07}, {"member": "cell 7, site 85 (InGa2)", "r²SCAN": -1.28, "HSE06": -1.63, "DD-PBE0": -2.12, "HISS": -1.98, "HSE06, relaxed": -1.67}, {"member": "cell 7, site 94 (Ga3)", "r²SCAN": -0.2, "HSE06": -0.49, "DD-PBE0": -0.95, "HISS": -0.77, "HSE06, relaxed": -0.53}, {"member": "cell 8, site 93 (InGa2)", "r²SCAN": -0.76, "HSE06": -1.08, "DD-PBE0": -1.55, "HISS": -1.4, "HSE06, relaxed": -1.1}, {"member": "cell 8, site 99 (InGa2)", "r²SCAN": -0.93, "HSE06": -1.25, "DD-PBE0": -1.72, "HISS": -1.56, "HSE06, relaxed": -1.28}], "agreement": {"margin": 0.05, "all methods": {"on_each_member's_sign": {"agree": 16, "disagree": 0}, "on_each_pair's_order": {"agree": 102, "disagree": 3, "too_close_to_tell": 15}}, "HSE06 against r²SCAN": {"on_each_member's_sign": {"agree": 16, "disagree": 0}, "on_each_pair's_order": {"agree": 112, "disagree": 0, "too_close_to_tell": 8}, "mean_difference": -0.328, "mean_absolute_difference_as_percent_of_the_mean_size": 40.7, "mean_absolute_difference_in_changes_between_members_as_percent_of_their_mean_size": 9.5}, "DD-PBE0 against r²SCAN": {"on_each_member's_sign": {"agree": 16, "disagree": 0}, "on_each_pair's_order": {"agree": 110, "disagree": 0, "too_close_to_tell": 10}, "mean_difference": -0.792, "mean_absolute_difference_as_percent_of_the_mean_size": 98.3, "mean_absolute_difference_in_changes_between_members_as_percent_of_their_mean_size": 15.4}, "HISS against r²SCAN": {"on_each_member's_sign": {"agree": 16, "disagree": 0}, "on_each_pair's_order": {"agree": 102, "disagree": 3, "too_close_to_tell": 15}, "mean_difference": -0.611, "mean_absolute_difference_as_percent_of_the_mean_size": 75.7, "mean_absolute_difference_in_changes_between_members_as_percent_of_their_mean_size": 30.3}, "HSE06, relaxed against r²SCAN": {"on_each_member's_sign": {"agree": 16, "disagree": 0}, "on_each_pair's_order": {"agree": 112, "disagree": 0, "too_close_to_tell": 8}, "mean_difference": -0.36, "mean_absolute_difference_as_percent_of_the_mean_size": 44.7, "mean_absolute_difference_in_changes_between_members_as_percent_of_their_mean_size": 9.8}}}, {"quantity": "the level (+1/−1) over the valence edge, in eV", "methods_and_checks": ["Plane-wave PAW DFT in our DFT code, in periodic amorphous cells of about 72 metal atoms that a learned potential quenched and r²SCAN relaxed. r²SCAN found the structures, and the hybrids are single points there. DD-PBE0 has 1/ε∞ of exact exchange, and HISS is a double range-separated hybrid. Each site is an O that was chosen at random, apart from its cell's others. \"HSE06, relaxed\" is no single point, but has each structure converged again in HSE06. At each charge DFT relaxed starting structures about the site. Where a first round of those gave a form of the wanted sort, with an even number of electrons, a learned potential proposed more. The lowest form of that sort was taken, which needn't be the lowest in the cell. Where hops were searched, it then settled, step by step, into any lower minimum that it reaches with its charge kept, either over less than 0.2 eV or, if that minimum is no hop away, by a way no higher than its lowest hop. The film wasn't annealed about it. At −1 it's the ion N³⁻ at the chosen O's site, or within 2.5 Å of it. At 0 that N has one hole, and at +1 it's bonded to a neighbouring O, wherever the two then lie. A lone N with two holes, or one that is bonded to several O, wasn't searched. A single hole counts as trapped if two atoms have at least 0.45 of its spin in r²SCAN, by Hirshfeld's moments. r²SCAN tends to spread a hole, and to distort the film too little about it. It may find none where a hybrid would, and the hybrids' single points may bind one too weakly. That, or a missed form, would make the correlation energy U too low. A formation energy has the Fermi level at the same method's conduction edge, counts N from ½N₂ and O from ½O₂ at rest, and has Kumagai and Oba's correction for a charge's images. A level (q/q′) is the Fermi level at which those charges' lowest forms tie. Unless they say otherwise, levels are counted from the same method's conduction edge in the perfect cell, with its atoms at rest, so a positive one is in the band. The valence edge is that cell's highest filled level, and a level under it means that the holes would rather be in the band. Two charges' forms may lie at different places, and what is calculated from both then includes the energy of that move. A site that has no such form, as one that traps nothing, has no value. At 30 sites of ten such defects in three compositions, r²SCAN's search was repeated with up to twice the starts and other random shakes. Of their 55 forms, 51 kept their energy within 0.05 eV. The other four differed by 0.3 to 0.5 eV (20 to 35% of r²SCAN's mean gap), two each way, so a search can miss a lower form. In cells four times as large, relaxed again in r²SCAN at the lower cutoff and with no new search, 55 formation energies moved by 0.13 eV, and 39 levels by 0.12 (root mean squares; both about 9% of that gap). Those of charged added O, of two holes and of two trapped electrons moved by up to 0.5. At the same structures, 16 r²SCAN levels differed in VASP by 0.04 eV, and 47 formation energies by 0.08 (root mean squares; 3 and 6% of that gap). From each method's conduction edge, 27 two-electron levels of added O, and of N, F or Cl in an O's place, lay on average 0.60 eV higher in r²SCAN than in the RPA with G₀W₀'s edge, and 0.42 higher in HSE06 (20 and 14% of G₀W₀'s gap). DD-PBE0's and HISS's differed from the RPA's by 2 and 4% of it (root mean squares). No energy or level of this defect in an amorphous film was compared with a measurement, so those and their trends with composition are unchecked. In crystals, the enthalpies of making Zn₃N₂, GaN and InN from their metals' oxides and N₂, with O₂ given off, were compared with measured ones, at 298 K and with r²SCAN's harmonic modes. HSE06's were 8% too low (0.39 eV for each N; a root mean square), which misses our bar of 0.2 eV, DD-PBE0's 8%, r²SCAN's 6% and HISS's 3%. HSE06's changes between metals were off by 22% of the measured changes, within our bar of 50%. In crystalline ZnO, the (0/−1) level's depth under the conduction edge was compared with a measured optical threshold. HSE06's was 45% too shallow (0.95 eV), which misses our bar of 0.3 eV, r²SCAN's 72%, DD-PBE0's 30% and HISS's 27%, though a threshold can overstate a level's depth. There HSE06 puts most of the neutral form's hole on N, as is observed. The level's change between oxides is unchecked. HSE06's gap of amorphous InGaZnO₄ is 21% under measured ones, and DD-PBE0's and HISS's are 8 to 9% over."], "members": [{"member": "cell 1, site 114 (Ga3)", "note": "Its charges' forms lie 2.4 Å apart.", "r²SCAN": 1.23, "HSE06": 2.17, "DD-PBE0": 2.89, "HISS": 2.86, "HSE06, relaxed": 2.19}, {"member": "cell 1, site 81 (InGa3)", "r²SCAN": 0.66, "HSE06": 1.55, "DD-PBE0": 2.24, "HISS": 2.12, "HSE06, relaxed": 1.56}, {"member": "cell 2, site 125 (Ga3)", "note": "Its charges' forms lie 2.4 Å apart.", "r²SCAN": 0.88, "HSE06": 1.78, "DD-PBE0": 2.47, "HISS": 2.36, "HSE06, relaxed": 1.79}, {"member": "cell 2, site 98 (Ga3)", "r²SCAN": 1.58, "HSE06": 2.47, "DD-PBE0": 3.15, "HISS": 3.05, "HSE06, relaxed": 2.48}, {"member": "cell 3, site 161 (Ga3)", "note": "Its defect led to a lower form of the cell.", "r²SCAN": 1.46, "HSE06": 2.36, "DD-PBE0": 3.04, "HISS": 2.92, "HSE06, relaxed": 2.39}, {"member": "cell 3, site 95 (Ga3)", "r²SCAN": 1.23, "HSE06": 2.18, "DD-PBE0": 2.85, "HISS": 2.68, "HSE06, relaxed": 2.19}, {"member": "cell 4, site 140 (Ga4)", "r²SCAN": 0.78, "HSE06": 1.7, "DD-PBE0": 2.38, "HISS": 2.29, "HSE06, relaxed": 1.72}, {"member": "cell 4, site 73 (Ga3)", "note": "Its defect led to a lower form of the cell.", "r²SCAN": 0.76, "HSE06": 1.74, "DD-PBE0": 2.48, "HISS": 2.5, "HSE06, relaxed": 1.69}, {"member": "cell 5, site 119 (InGa2)", "r²SCAN": 1.01, "HSE06": 1.87, "DD-PBE0": 2.52, "HISS": 2.34, "HSE06, relaxed": 1.88}, {"member": "cell 5, site 147 (Ga3)", "r²SCAN": 0.79, "HSE06": 1.64, "DD-PBE0": 2.31, "HISS": 2.16, "HSE06, relaxed": 1.66}, {"member": "cell 6, site 101 (InGa2)", "r²SCAN": 1.25, "HSE06": 2.17, "DD-PBE0": 2.86, "HISS": 2.8, "HSE06, relaxed": 2.19}, {"member": "cell 6, site 141 (InGa2)", "note": "Its defect led to a lower form of the cell.", "r²SCAN": 0.86, "HSE06": 1.63, "DD-PBE0": 2.26, "HISS": 2.02, "HSE06, relaxed": 1.65}, {"member": "cell 7, site 85 (InGa2)", "r²SCAN": 0.78, "HSE06": 1.7, "DD-PBE0": 2.4, "HISS": 2.35, "HSE06, relaxed": 1.7}, {"member": "cell 7, site 94 (Ga3)", "r²SCAN": 1.5, "HSE06": 2.37, "DD-PBE0": 3.03, "HISS": 2.88, "HSE06, relaxed": 2.37}, {"member": "cell 8, site 93 (InGa2)", "r²SCAN": 0.82, "HSE06": 1.72, "DD-PBE0": 2.38, "HISS": 2.23, "HSE06, relaxed": 1.74}, {"member": "cell 8, site 99 (InGa2)", "r²SCAN": 0.95, "HSE06": 1.92, "DD-PBE0": 2.62, "HISS": 2.54, "HSE06, relaxed": 1.93}], "agreement": {"margin": 0.05, "all methods": {"on_each_member's_sign": {"agree": 16, "disagree": 0}, "on_each_pair's_order": {"agree": 88, "disagree": 9, "too_close_to_tell": 23}}, "HSE06 against r²SCAN": {"on_each_member's_sign": {"agree": 16, "disagree": 0}, "on_each_pair's_order": {"agree": 98, "disagree": 3, "too_close_to_tell": 19}, "mean_difference": 0.902, "mean_absolute_difference_as_percent_of_the_mean_size": 87.2, "mean_absolute_difference_in_changes_between_members_as_percent_of_their_mean_size": 16.6}, "DD-PBE0 against r²SCAN": {"on_each_member's_sign": {"agree": 16, "disagree": 0}, "on_each_pair's_order": {"agree": 95, "disagree": 5, "too_close_to_tell": 20}, "mean_difference": 1.58, "mean_absolute_difference_as_percent_of_the_mean_size": 153.2, "mean_absolute_difference_in_changes_between_members_as_percent_of_their_mean_size": 24.3}, "HISS against r²SCAN": {"on_each_member's_sign": {"agree": 16, "disagree": 0}, "on_each_pair's_order": {"agree": 89, "disagree": 9, "too_close_to_tell": 22}, "mean_difference": 1.47, "mean_absolute_difference_as_percent_of_the_mean_size": 142.4, "mean_absolute_difference_in_changes_between_members_as_percent_of_their_mean_size": 44.3}, "HSE06, relaxed against r²SCAN": {"on_each_member's_sign": {"agree": 16, "disagree": 0}, "on_each_pair's_order": {"agree": 98, "disagree": 1, "too_close_to_tell": 21}, "mean_difference": 0.912, "mean_absolute_difference_as_percent_of_the_mean_size": 88.2, "mean_absolute_difference_in_changes_between_members_as_percent_of_their_mean_size": 15.0}}}, {"quantity": "the level (+1/0) over the valence edge, in eV", "methods_and_checks": ["Plane-wave PAW DFT in our DFT code, in periodic amorphous cells of about 72 metal atoms that a learned potential quenched and r²SCAN relaxed. r²SCAN found the structures, and the hybrids are single points there. DD-PBE0 has 1/ε∞ of exact exchange, and HISS is a double range-separated hybrid. Each site is an O that was chosen at random, apart from its cell's others. \"HSE06, relaxed\" is no single point, but has each structure converged again in HSE06. At each charge DFT relaxed starting structures about the site. Where a first round of those gave a form of the wanted sort, with an even number of electrons, a learned potential proposed more. The lowest form of that sort was taken, which needn't be the lowest in the cell. Where hops were searched, it then settled, step by step, into any lower minimum that it reaches with its charge kept, either over less than 0.2 eV or, if that minimum is no hop away, by a way no higher than its lowest hop. The film wasn't annealed about it. At −1 it's the ion N³⁻ at the chosen O's site, or within 2.5 Å of it. At 0 that N has one hole, and at +1 it's bonded to a neighbouring O, wherever the two then lie. A lone N with two holes, or one that is bonded to several O, wasn't searched. A single hole counts as trapped if two atoms have at least 0.45 of its spin in r²SCAN, by Hirshfeld's moments. r²SCAN tends to spread a hole, and to distort the film too little about it. It may find none where a hybrid would, and the hybrids' single points may bind one too weakly. That, or a missed form, would make the correlation energy U too low. A formation energy has the Fermi level at the same method's conduction edge, counts N from ½N₂ and O from ½O₂ at rest, and has Kumagai and Oba's correction for a charge's images. A level (q/q′) is the Fermi level at which those charges' lowest forms tie. Unless they say otherwise, levels are counted from the same method's conduction edge in the perfect cell, with its atoms at rest, so a positive one is in the band. The valence edge is that cell's highest filled level, and a level under it means that the holes would rather be in the band. Two charges' forms may lie at different places, and what is calculated from both then includes the energy of that move. A site that has no such form, as one that traps nothing, has no value. At 30 sites of ten such defects in three compositions, r²SCAN's search was repeated with up to twice the starts and other random shakes. Of their 55 forms, 51 kept their energy within 0.05 eV. The other four differed by 0.3 to 0.5 eV (20 to 35% of r²SCAN's mean gap), two each way, so a search can miss a lower form. In cells four times as large, relaxed again in r²SCAN at the lower cutoff and with no new search, 55 formation energies moved by 0.13 eV, and 39 levels by 0.12 (root mean squares; both about 9% of that gap). Those of charged added O, of two holes and of two trapped electrons moved by up to 0.5. At the same structures, 16 r²SCAN levels differed in VASP by 0.04 eV, and 47 formation energies by 0.08 (root mean squares; 3 and 6% of that gap). From each method's conduction edge, 27 two-electron levels of added O, and of N, F or Cl in an O's place, lay on average 0.60 eV higher in r²SCAN than in the RPA with G₀W₀'s edge, and 0.42 higher in HSE06 (20 and 14% of G₀W₀'s gap). DD-PBE0's and HISS's differed from the RPA's by 2 and 4% of it (root mean squares). No energy or level of this defect in an amorphous film was compared with a measurement, so those and their trends with composition are unchecked. In crystals, the enthalpies of making Zn₃N₂, GaN and InN from their metals' oxides and N₂, with O₂ given off, were compared with measured ones, at 298 K and with r²SCAN's harmonic modes. HSE06's were 8% too low (0.39 eV for each N; a root mean square), which misses our bar of 0.2 eV, DD-PBE0's 8%, r²SCAN's 6% and HISS's 3%. HSE06's changes between metals were off by 22% of the measured changes, within our bar of 50%. In crystalline ZnO, the (0/−1) level's depth under the conduction edge was compared with a measured optical threshold. HSE06's was 45% too shallow (0.95 eV), which misses our bar of 0.3 eV, r²SCAN's 72%, DD-PBE0's 30% and HISS's 27%, though a threshold can overstate a level's depth. There HSE06 puts most of the neutral form's hole on N, as is observed. The level's change between oxides is unchecked. HSE06's gap of amorphous InGaZnO₄ is 21% under measured ones, and DD-PBE0's and HISS's are 8 to 9% over."], "members": [{"member": "cell 1, site 114 (Ga3)", "r²SCAN": 1.24, "HSE06": 2.33, "DD-PBE0": 3.02, "HISS": 2.89, "HSE06, relaxed": 2.35}, {"member": "cell 1, site 81 (InGa3)", "r²SCAN": 0.74, "HSE06": 1.81, "DD-PBE0": 2.49, "HISS": 2.32, "HSE06, relaxed": 1.83}, {"member": "cell 2, site 125 (Ga3)", "note": "Its charges' forms lie 2.4 Å apart.", "r²SCAN": 0.25, "HSE06": 1.24, "DD-PBE0": 1.86, "HISS": 1.62, "HSE06, relaxed": 1.26}, {"member": "cell 2, site 98 (Ga3)", "r²SCAN": 1.43, "HSE06": 2.4, "DD-PBE0": 3.0, "HISS": 2.76, "HSE06, relaxed": 2.41}, {"member": "cell 3, site 161 (Ga3)", "note": "Its defect led to a lower form of the cell.", "r²SCAN": 1.12, "HSE06": 2.16, "DD-PBE0": 2.81, "HISS": 2.59, "HSE06, relaxed": 2.2}, {"member": "cell 3, site 95 (Ga3)", "r²SCAN": 1.22, "HSE06": 2.33, "DD-PBE0": 2.96, "HISS": 2.7, "HSE06, relaxed": 2.34}, {"member": "cell 4, site 140 (Ga4)", "r²SCAN": 0.64, "HSE06": 1.64, "DD-PBE0": 2.26, "HISS": 1.97, "HSE06, relaxed": 1.68}, {"member": "cell 4, site 73 (Ga3)", "note": "Its defect led to a lower form of the cell.", "r²SCAN": 0.59, "HSE06": 1.72, "DD-PBE0": 2.45, "HISS": 2.43, "HSE06, relaxed": 1.67}, {"member": "cell 5, site 119 (InGa2)", "r²SCAN": 0.6, "HSE06": 1.52, "DD-PBE0": 2.1, "HISS": 1.76, "HSE06, relaxed": 1.54}, {"member": "cell 5, site 147 (Ga3)", "r²SCAN": 0.87, "HSE06": 1.91, "DD-PBE0": 2.56, "HISS": 2.36, "HSE06, relaxed": 1.93}, {"member": "cell 6, site 101 (InGa2)", "r²SCAN": 1.14, "HSE06": 2.15, "DD-PBE0": 2.76, "HISS": 2.51, "HSE06, relaxed": 2.18}, {"member": "cell 6, site 141 (InGa2)", "note": "Its defect led to a lower form of the cell.", "r²SCAN": 0.3, "HSE06": 1.07, "DD-PBE0": 1.59, "HISS": 1.13, "HSE06, relaxed": 1.1}, {"member": "cell 7, site 85 (InGa2)", "r²SCAN": 0.79, "HSE06": 1.89, "DD-PBE0": 2.6, "HISS": 2.56, "HSE06, relaxed": 1.89}, {"member": "cell 7, site 94 (Ga3)", "r²SCAN": 1.15, "HSE06": 2.09, "DD-PBE0": 2.69, "HISS": 2.41, "HSE06, relaxed": 2.11}, {"member": "cell 8, site 93 (InGa2)", "r²SCAN": 0.49, "HSE06": 1.48, "DD-PBE0": 2.09, "HISS": 1.81, "HSE06, relaxed": 1.5}, {"member": "cell 8, site 99 (InGa2)", "r²SCAN": 0.91, "HSE06": 2.05, "DD-PBE0": 2.74, "HISS": 2.59, "HSE06, relaxed": 2.06}], "agreement": {"margin": 0.05, "all methods": {"on_each_member's_sign": {"agree": 16, "disagree": 0}, "on_each_pair's_order": {"agree": 94, "disagree": 7, "too_close_to_tell": 19}}, "HSE06 against r²SCAN": {"on_each_member's_sign": {"agree": 16, "disagree": 0}, "on_each_pair's_order": {"agree": 107, "disagree": 0, "too_close_to_tell": 13}, "mean_difference": 1.02, "mean_absolute_difference_as_percent_of_the_mean_size": 121.0, "mean_absolute_difference_in_changes_between_members_as_percent_of_their_mean_size": 25.3}, "DD-PBE0 against r²SCAN": {"on_each_member's_sign": {"agree": 16, "disagree": 0}, "on_each_pair's_order": {"agree": 103, "disagree": 0, "too_close_to_tell": 17}, "mean_difference": 1.66, "mean_absolute_difference_as_percent_of_the_mean_size": 196.6, "mean_absolute_difference_in_changes_between_members_as_percent_of_their_mean_size": 39.5}, "HISS against r²SCAN": {"on_each_member's_sign": {"agree": 16, "disagree": 0}, "on_each_pair's_order": {"agree": 95, "disagree": 7, "too_close_to_tell": 18}, "mean_difference": 1.43, "mean_absolute_difference_as_percent_of_the_mean_size": 170.1, "mean_absolute_difference_in_changes_between_members_as_percent_of_their_mean_size": 67.6}, "HSE06, relaxed against r²SCAN": {"on_each_member's_sign": {"agree": 16, "disagree": 0}, "on_each_pair's_order": {"agree": 107, "disagree": 0, "too_close_to_tell": 13}, "mean_difference": 1.04, "mean_absolute_difference_as_percent_of_the_mean_size": 122.9, "mean_absolute_difference_in_changes_between_members_as_percent_of_their_mean_size": 22.8}}}, {"quantity": "the level (0/−1) over the valence edge, in eV", "methods_and_checks": ["Plane-wave PAW DFT in our DFT code, in periodic amorphous cells of about 72 metal atoms that a learned potential quenched and r²SCAN relaxed. r²SCAN found the structures, and the hybrids are single points there. DD-PBE0 has 1/ε∞ of exact exchange, and HISS is a double range-separated hybrid. Each site is an O that was chosen at random, apart from its cell's others. \"HSE06, relaxed\" is no single point, but has each structure converged again in HSE06. At each charge DFT relaxed starting structures about the site. Where a first round of those gave a form of the wanted sort, with an even number of electrons, a learned potential proposed more. The lowest form of that sort was taken, which needn't be the lowest in the cell. Where hops were searched, it then settled, step by step, into any lower minimum that it reaches with its charge kept, either over less than 0.2 eV or, if that minimum is no hop away, by a way no higher than its lowest hop. The film wasn't annealed about it. At −1 it's the ion N³⁻ at the chosen O's site, or within 2.5 Å of it. At 0 that N has one hole, and at +1 it's bonded to a neighbouring O, wherever the two then lie. A lone N with two holes, or one that is bonded to several O, wasn't searched. A single hole counts as trapped if two atoms have at least 0.45 of its spin in r²SCAN, by Hirshfeld's moments. r²SCAN tends to spread a hole, and to distort the film too little about it. It may find none where a hybrid would, and the hybrids' single points may bind one too weakly. That, or a missed form, would make the correlation energy U too low. A formation energy has the Fermi level at the same method's conduction edge, counts N from ½N₂ and O from ½O₂ at rest, and has Kumagai and Oba's correction for a charge's images. A level (q/q′) is the Fermi level at which those charges' lowest forms tie. Unless they say otherwise, levels are counted from the same method's conduction edge in the perfect cell, with its atoms at rest, so a positive one is in the band. The valence edge is that cell's highest filled level, and a level under it means that the holes would rather be in the band. Two charges' forms may lie at different places, and what is calculated from both then includes the energy of that move. A site that has no such form, as one that traps nothing, has no value. At 30 sites of ten such defects in three compositions, r²SCAN's search was repeated with up to twice the starts and other random shakes. Of their 55 forms, 51 kept their energy within 0.05 eV. The other four differed by 0.3 to 0.5 eV (20 to 35% of r²SCAN's mean gap), two each way, so a search can miss a lower form. In cells four times as large, relaxed again in r²SCAN at the lower cutoff and with no new search, 55 formation energies moved by 0.13 eV, and 39 levels by 0.12 (root mean squares; both about 9% of that gap). Those of charged added O, of two holes and of two trapped electrons moved by up to 0.5. At the same structures, 16 r²SCAN levels differed in VASP by 0.04 eV, and 47 formation energies by 0.08 (root mean squares; 3 and 6% of that gap). From each method's conduction edge, 27 two-electron levels of added O, and of N, F or Cl in an O's place, lay on average 0.60 eV higher in r²SCAN than in the RPA with G₀W₀'s edge, and 0.42 higher in HSE06 (20 and 14% of G₀W₀'s gap). DD-PBE0's and HISS's differed from the RPA's by 2 and 4% of it (root mean squares). No energy or level of this defect in an amorphous film was compared with a measurement, so those and their trends with composition are unchecked. In crystals, the enthalpies of making Zn₃N₂, GaN and InN from their metals' oxides and N₂, with O₂ given off, were compared with measured ones, at 298 K and with r²SCAN's harmonic modes. HSE06's were 8% too low (0.39 eV for each N; a root mean square), which misses our bar of 0.2 eV, DD-PBE0's 8%, r²SCAN's 6% and HISS's 3%. HSE06's changes between metals were off by 22% of the measured changes, within our bar of 50%. In crystalline ZnO, the (0/−1) level's depth under the conduction edge was compared with a measured optical threshold. HSE06's was 45% too shallow (0.95 eV), which misses our bar of 0.3 eV, r²SCAN's 72%, DD-PBE0's 30% and HISS's 27%, though a threshold can overstate a level's depth. There HSE06 puts most of the neutral form's hole on N, as is observed. The level's change between oxides is unchecked. HSE06's gap of amorphous InGaZnO₄ is 21% under measured ones, and DD-PBE0's and HISS's are 8 to 9% over."], "members": [{"member": "cell 1, site 114 (Ga3)", "r²SCAN": 1.22, "HSE06": 2.01, "DD-PBE0": 2.77, "HISS": 2.84, "HSE06, relaxed": 2.02}, {"member": "cell 1, site 81 (InGa3)", "r²SCAN": 0.57, "HSE06": 1.29, "DD-PBE0": 1.99, "HISS": 1.93, "HSE06, relaxed": 1.3}, {"member": "cell 2, site 125 (Ga3)", "r²SCAN": 1.5, "HSE06": 2.33, "DD-PBE0": 3.07, "HISS": 3.1, "HSE06, relaxed": 2.33}, {"member": "cell 2, site 98 (Ga3)", "r²SCAN": 1.73, "HSE06": 2.55, "DD-PBE0": 3.29, "HISS": 3.34, "HSE06, relaxed": 2.54}, {"member": "cell 3, site 161 (Ga3)", "note": "Its defect led to a lower form of the cell.", "r²SCAN": 1.8, "HSE06": 2.55, "DD-PBE0": 3.27, "HISS": 3.25, "HSE06, relaxed": 2.58}, {"member": "cell 3, site 95 (Ga3)", "r²SCAN": 1.23, "HSE06": 2.03, "DD-PBE0": 2.73, "HISS": 2.66, "HSE06, relaxed": 2.04}, {"member": "cell 4, site 140 (Ga4)", "r²SCAN": 0.92, "HSE06": 1.76, "DD-PBE0": 2.51, "HISS": 2.62, "HSE06, relaxed": 1.75}, {"member": "cell 4, site 73 (Ga3)", "note": "Its defect led to a lower form of the cell.", "r²SCAN": 0.94, "HSE06": 1.76, "DD-PBE0": 2.51, "HISS": 2.57, "HSE06, relaxed": 1.71}, {"member": "cell 5, site 119 (InGa2)", "r²SCAN": 1.42, "HSE06": 2.21, "DD-PBE0": 2.94, "HISS": 2.92, "HSE06, relaxed": 2.23}, {"member": "cell 5, site 147 (Ga3)", "r²SCAN": 0.7, "HSE06": 1.37, "DD-PBE0": 2.05, "HISS": 1.96, "HSE06, relaxed": 1.39}, {"member": "cell 6, site 101 (InGa2)", "r²SCAN": 1.36, "HSE06": 2.2, "DD-PBE0": 2.97, "HISS": 3.09, "HSE06, relaxed": 2.21}, {"member": "cell 6, site 141 (InGa2)", "note": "Its defect led to a lower form of the cell.", "r²SCAN": 1.42, "HSE06": 2.2, "DD-PBE0": 2.92, "HISS": 2.9, "HSE06, relaxed": 2.21}, {"member": "cell 7, site 85 (InGa2)", "r²SCAN": 0.76, "HSE06": 1.5, "DD-PBE0": 2.21, "HISS": 2.15, "HSE06, relaxed": 1.5}, {"member": "cell 7, site 94 (Ga3)", "r²SCAN": 1.84, "HSE06": 2.64, "DD-PBE0": 3.37, "HISS": 3.35, "HSE06, relaxed": 2.64}, {"member": "cell 8, site 93 (InGa2)", "r²SCAN": 1.16, "HSE06": 1.96, "DD-PBE0": 2.68, "HISS": 2.65, "HSE06, relaxed": 1.98}, {"member": "cell 8, site 99 (InGa2)", "r²SCAN": 0.99, "HSE06": 1.79, "DD-PBE0": 2.5, "HISS": 2.48, "HSE06, relaxed": 1.8}], "agreement": {"margin": 0.05, "all methods": {"on_each_member's_sign": {"agree": 16, "disagree": 0}, "on_each_pair's_order": {"agree": 104, "disagree": 5, "too_close_to_tell": 11}}, "HSE06 against r²SCAN": {"on_each_member's_sign": {"agree": 16, "disagree": 0}, "on_each_pair's_order": {"agree": 110, "disagree": 0, "too_close_to_tell": 10}, "mean_difference": 0.787, "mean_absolute_difference_as_percent_of_the_mean_size": 64.4, "mean_absolute_difference_in_changes_between_members_as_percent_of_their_mean_size": 11.0}, "DD-PBE0 against r²SCAN": {"on_each_member's_sign": {"agree": 16, "disagree": 0}, "on_each_pair's_order": {"agree": 110, "disagree": 0, "too_close_to_tell": 10}, "mean_difference": 1.51, "mean_absolute_difference_as_percent_of_the_mean_size": 123.8, "mean_absolute_difference_in_changes_between_members_as_percent_of_their_mean_size": 16.4}, "HISS against r²SCAN": {"on_each_member's_sign": {"agree": 16, "disagree": 0}, "on_each_pair's_order": {"agree": 105, "disagree": 4, "too_close_to_tell": 11}, "mean_difference": 1.52, "mean_absolute_difference_as_percent_of_the_mean_size": 124.0, "mean_absolute_difference_in_changes_between_members_as_percent_of_their_mean_size": 31.8}, "HSE06, relaxed against r²SCAN": {"on_each_member's_sign": {"agree": 16, "disagree": 0}, "on_each_pair's_order": {"agree": 110, "disagree": 0, "too_close_to_tell": 10}, "mean_difference": 0.792, "mean_absolute_difference_as_percent_of_the_mean_size": 64.8, "mean_absolute_difference_in_changes_between_members_as_percent_of_their_mean_size": 9.9}}}, {"quantity": "the correlation energy U, which is the second electron's level less the first's, in eV", "methods_and_checks": ["Plane-wave PAW DFT in our DFT code, in periodic amorphous cells of about 72 metal atoms that a learned potential quenched and r²SCAN relaxed. r²SCAN found the structures, and the hybrids are single points there. DD-PBE0 has 1/ε∞ of exact exchange, and HISS is a double range-separated hybrid. Each site is an O that was chosen at random, apart from its cell's others. \"HSE06, relaxed\" is no single point, but has each structure converged again in HSE06. At each charge DFT relaxed starting structures about the site. Where a first round of those gave a form of the wanted sort, with an even number of electrons, a learned potential proposed more. The lowest form of that sort was taken, which needn't be the lowest in the cell. Where hops were searched, it then settled, step by step, into any lower minimum that it reaches with its charge kept, either over less than 0.2 eV or, if that minimum is no hop away, by a way no higher than its lowest hop. The film wasn't annealed about it. At −1 it's the ion N³⁻ at the chosen O's site, or within 2.5 Å of it. At 0 that N has one hole, and at +1 it's bonded to a neighbouring O, wherever the two then lie. A lone N with two holes, or one that is bonded to several O, wasn't searched. A single hole counts as trapped if two atoms have at least 0.45 of its spin in r²SCAN, by Hirshfeld's moments. r²SCAN tends to spread a hole, and to distort the film too little about it. It may find none where a hybrid would, and the hybrids' single points may bind one too weakly. That, or a missed form, would make the correlation energy U too low. A formation energy has the Fermi level at the same method's conduction edge, counts N from ½N₂ and O from ½O₂ at rest, and has Kumagai and Oba's correction for a charge's images. A level (q/q′) is the Fermi level at which those charges' lowest forms tie. Unless they say otherwise, levels are counted from the same method's conduction edge in the perfect cell, with its atoms at rest, so a positive one is in the band. The valence edge is that cell's highest filled level, and a level under it means that the holes would rather be in the band. Two charges' forms may lie at different places, and what is calculated from both then includes the energy of that move. A site that has no such form, as one that traps nothing, has no value. At 30 sites of ten such defects in three compositions, r²SCAN's search was repeated with up to twice the starts and other random shakes. Of their 55 forms, 51 kept their energy within 0.05 eV. The other four differed by 0.3 to 0.5 eV (20 to 35% of r²SCAN's mean gap), two each way, so a search can miss a lower form. In cells four times as large, relaxed again in r²SCAN at the lower cutoff and with no new search, 55 formation energies moved by 0.13 eV, and 39 levels by 0.12 (root mean squares; both about 9% of that gap). Those of charged added O, of two holes and of two trapped electrons moved by up to 0.5. At the same structures, 16 r²SCAN levels differed in VASP by 0.04 eV, and 47 formation energies by 0.08 (root mean squares; 3 and 6% of that gap). From each method's conduction edge, 27 two-electron levels of added O, and of N, F or Cl in an O's place, lay on average 0.60 eV higher in r²SCAN than in the RPA with G₀W₀'s edge, and 0.42 higher in HSE06 (20 and 14% of G₀W₀'s gap). DD-PBE0's and HISS's differed from the RPA's by 2 and 4% of it (root mean squares). No energy or level of this defect in an amorphous film was compared with a measurement, so those and their trends with composition are unchecked. In crystals, the enthalpies of making Zn₃N₂, GaN and InN from their metals' oxides and N₂, with O₂ given off, were compared with measured ones, at 298 K and with r²SCAN's harmonic modes. HSE06's were 8% too low (0.39 eV for each N; a root mean square), which misses our bar of 0.2 eV, DD-PBE0's 8%, r²SCAN's 6% and HISS's 3%. HSE06's changes between metals were off by 22% of the measured changes, within our bar of 50%. In crystalline ZnO, the (0/−1) level's depth under the conduction edge was compared with a measured optical threshold. HSE06's was 45% too shallow (0.95 eV), which misses our bar of 0.3 eV, r²SCAN's 72%, DD-PBE0's 30% and HISS's 27%, though a threshold can overstate a level's depth. There HSE06 puts most of the neutral form's hole on N, as is observed. The level's change between oxides is unchecked. HSE06's gap of amorphous InGaZnO₄ is 21% under measured ones, and DD-PBE0's and HISS's are 8 to 9% over."], "members": [{"member": "cell 1, site 114 (Ga3)", "note": "Its charges' forms lie up to 2.4 Å apart.", "r²SCAN": -0.02, "HSE06": -0.32, "DD-PBE0": -0.25, "HISS": -0.05, "HSE06, relaxed": -0.33}, {"member": "cell 1, site 81 (InGa3)", "r²SCAN": -0.18, "HSE06": -0.52, "DD-PBE0": -0.5, "HISS": -0.39, "HSE06, relaxed": -0.53}, {"member": "cell 2, site 125 (Ga3)", "note": "Its charges' forms lie up to 2.4 Å apart.", "r²SCAN": 1.25, "HSE06": 1.09, "DD-PBE0": 1.2, "HISS": 1.47, "HSE06, relaxed": 1.07}, {"member": "cell 2, site 98 (Ga3)", "r²SCAN": 0.3, "HSE06": 0.15, "DD-PBE0": 0.29, "HISS": 0.58, "HSE06, relaxed": 0.13}, {"member": "cell 3, site 161 (Ga3)", "note": "Its defect led to a lower form of the cell.", "r²SCAN": 0.67, "HSE06": 0.39, "DD-PBE0": 0.46, "HISS": 0.66, "HSE06, relaxed": 0.38}, {"member": "cell 3, site 95 (Ga3)", "r²SCAN": 0.01, "HSE06": -0.31, "DD-PBE0": -0.23, "HISS": -0.04, "HSE06, relaxed": -0.3}, {"member": "cell 4, site 140 (Ga4)", "r²SCAN": 0.29, "HSE06": 0.12, "DD-PBE0": 0.26, "HISS": 0.65, "HSE06, relaxed": 0.06}, {"member": "cell 4, site 73 (Ga3)", "note": "Its defect led to a lower form of the cell.", "r²SCAN": 0.35, "HSE06": 0.03, "DD-PBE0": 0.06, "HISS": 0.14, "HSE06, relaxed": 0.04}, {"member": "cell 5, site 119 (InGa2)", "r²SCAN": 0.82, "HSE06": 0.69, "DD-PBE0": 0.84, "HISS": 1.16, "HSE06, relaxed": 0.69}, {"member": "cell 5, site 147 (Ga3)", "r²SCAN": -0.18, "HSE06": -0.54, "DD-PBE0": -0.51, "HISS": -0.4, "HSE06, relaxed": -0.54}, {"member": "cell 6, site 101 (InGa2)", "r²SCAN": 0.22, "HSE06": 0.05, "DD-PBE0": 0.21, "HISS": 0.58, "HSE06, relaxed": 0.04}, {"member": "cell 6, site 141 (InGa2)", "note": "Its defect led to a lower form of the cell.", "r²SCAN": 1.12, "HSE06": 1.13, "DD-PBE0": 1.33, "HISS": 1.78, "HSE06, relaxed": 1.11}, {"member": "cell 7, site 85 (InGa2)", "r²SCAN": -0.03, "HSE06": -0.39, "DD-PBE0": -0.39, "HISS": -0.42, "HSE06, relaxed": -0.4}, {"member": "cell 7, site 94 (Ga3)", "r²SCAN": 0.7, "HSE06": 0.55, "DD-PBE0": 0.68, "HISS": 0.94, "HSE06, relaxed": 0.53}, {"member": "cell 8, site 93 (InGa2)", "r²SCAN": 0.67, "HSE06": 0.48, "DD-PBE0": 0.59, "HISS": 0.83, "HSE06, relaxed": 0.48}, {"member": "cell 8, site 99 (InGa2)", "r²SCAN": 0.08, "HSE06": -0.26, "DD-PBE0": -0.24, "HISS": -0.1, "HSE06, relaxed": -0.26}], "agreement": {"margin": 0.05, "all methods": {"on_each_member's_sign": {"agree": 10, "disagree": 1, "too_close_to_tell": 5}, "on_each_pair's_order": {"agree": 101, "disagree": 5, "too_close_to_tell": 14}}, "HSE06 against r²SCAN": {"on_each_member's_sign": {"agree": 10, "disagree": 1, "too_close_to_tell": 5}, "on_each_pair's_order": {"agree": 107, "disagree": 1, "too_close_to_tell": 12}, "mean_difference": -0.233, "mean_absolute_difference_as_percent_of_the_mean_size": 54.4, "mean_absolute_difference_in_changes_between_members_as_percent_of_their_mean_size": 23.6}, "DD-PBE0 against r²SCAN": {"on_each_member's_sign": {"agree": 12, "disagree": 1, "too_close_to_tell": 3}, "on_each_pair's_order": {"agree": 105, "disagree": 3, "too_close_to_tell": 12}, "mean_difference": -0.142, "mean_absolute_difference_as_percent_of_the_mean_size": 39.6, "mean_absolute_difference_in_changes_between_members_as_percent_of_their_mean_size": 36.9}, "HISS against r²SCAN": {"on_each_member's_sign": {"agree": 12, "disagree": 1, "too_close_to_tell": 3}, "on_each_pair's_order": {"agree": 102, "disagree": 4, "too_close_to_tell": 14}, "mean_difference": 0.0825, "mean_absolute_difference_as_percent_of_the_mean_size": 56.9, "mean_absolute_difference_in_changes_between_members_as_percent_of_their_mean_size": 64.5}, "HSE06, relaxed against r²SCAN": {"on_each_member's_sign": {"agree": 10, "disagree": 1, "too_close_to_tell": 5}, "on_each_pair's_order": {"agree": 106, "disagree": 0, "too_close_to_tell": 14}, "mean_difference": -0.244, "mean_absolute_difference_as_percent_of_the_mean_size": 56.6, "mean_absolute_difference_in_changes_between_members_as_percent_of_their_mean_size": 22.3}}}, {"quantity": "the formation energy at charge +1, in eV", "methods_and_checks": ["Plane-wave PAW DFT in our DFT code, in periodic amorphous cells of about 72 metal atoms that a learned potential quenched and r²SCAN relaxed. r²SCAN found the structures, and the hybrids are single points there. DD-PBE0 has 1/ε∞ of exact exchange, and HISS is a double range-separated hybrid. Each site is an O that was chosen at random, apart from its cell's others. \"HSE06, relaxed\" is no single point, but has each structure converged again in HSE06. At each charge DFT relaxed starting structures about the site. Where a first round of those gave a form of the wanted sort, with an even number of electrons, a learned potential proposed more. The lowest form of that sort was taken, which needn't be the lowest in the cell. Where hops were searched, it then settled, step by step, into any lower minimum that it reaches with its charge kept, either over less than 0.2 eV or, if that minimum is no hop away, by a way no higher than its lowest hop. The film wasn't annealed about it. At −1 it's the ion N³⁻ at the chosen O's site, or within 2.5 Å of it. At 0 that N has one hole, and at +1 it's bonded to a neighbouring O, wherever the two then lie. A lone N with two holes, or one that is bonded to several O, wasn't searched. A single hole counts as trapped if two atoms have at least 0.45 of its spin in r²SCAN, by Hirshfeld's moments. r²SCAN tends to spread a hole, and to distort the film too little about it. It may find none where a hybrid would, and the hybrids' single points may bind one too weakly. That, or a missed form, would make the correlation energy U too low. A formation energy has the Fermi level at the same method's conduction edge, counts N from ½N₂ and O from ½O₂ at rest, and has Kumagai and Oba's correction for a charge's images. A level (q/q′) is the Fermi level at which those charges' lowest forms tie. Unless they say otherwise, levels are counted from the same method's conduction edge in the perfect cell, with its atoms at rest, so a positive one is in the band. The valence edge is that cell's highest filled level, and a level under it means that the holes would rather be in the band. Two charges' forms may lie at different places, and what is calculated from both then includes the energy of that move. A site that has no such form, as one that traps nothing, has no value. At 30 sites of ten such defects in three compositions, r²SCAN's search was repeated with up to twice the starts and other random shakes. Of their 55 forms, 51 kept their energy within 0.05 eV. The other four differed by 0.3 to 0.5 eV (20 to 35% of r²SCAN's mean gap), two each way, so a search can miss a lower form. In cells four times as large, relaxed again in r²SCAN at the lower cutoff and with no new search, 55 formation energies moved by 0.13 eV, and 39 levels by 0.12 (root mean squares; both about 9% of that gap). Those of charged added O, of two holes and of two trapped electrons moved by up to 0.5. At the same structures, 16 r²SCAN levels differed in VASP by 0.04 eV, and 47 formation energies by 0.08 (root mean squares; 3 and 6% of that gap). From each method's conduction edge, 27 two-electron levels of added O, and of N, F or Cl in an O's place, lay on average 0.60 eV higher in r²SCAN than in the RPA with G₀W₀'s edge, and 0.42 higher in HSE06 (20 and 14% of G₀W₀'s gap). DD-PBE0's and HISS's differed from the RPA's by 2 and 4% of it (root mean squares). No energy or level of this defect in an amorphous film was compared with a measurement, so those and their trends with composition are unchecked. In crystals, the enthalpies of making Zn₃N₂, GaN and InN from their metals' oxides and N₂, with O₂ given off, were compared with measured ones, at 298 K and with r²SCAN's harmonic modes. HSE06's were 8% too low (0.39 eV for each N; a root mean square), which misses our bar of 0.2 eV, DD-PBE0's 8%, r²SCAN's 6% and HISS's 3%. HSE06's changes between metals were off by 22% of the measured changes, within our bar of 50%. In crystalline ZnO, the (0/−1) level's depth under the conduction edge was compared with a measured optical threshold. HSE06's was 45% too shallow (0.95 eV), which misses our bar of 0.3 eV, r²SCAN's 72%, DD-PBE0's 30% and HISS's 27%, though a threshold can overstate a level's depth. There HSE06 puts most of the neutral form's hole on N, as is observed. The level's change between oxides is unchecked. HSE06's gap of amorphous InGaZnO₄ is 21% under measured ones, and DD-PBE0's and HISS's are 8 to 9% over."], "members": [{"member": "cell 1, site 114 (Ga3)", "r²SCAN": 5.37, "HSE06": 5.46, "DD-PBE0": 5.96, "HISS": 5.95, "HSE06, relaxed": 5.47}, {"member": "cell 1, site 81 (InGa3)", "r²SCAN": 6.2, "HSE06": 6.33, "DD-PBE0": 6.86, "HISS": 6.92, "HSE06, relaxed": 6.34}, {"member": "cell 2, site 125 (Ga3)", "r²SCAN": 6.56, "HSE06": 6.77, "DD-PBE0": 7.34, "HISS": 7.47, "HSE06, relaxed": 6.77}, {"member": "cell 2, site 98 (Ga3)", "r²SCAN": 4.81, "HSE06": 5.03, "DD-PBE0": 5.62, "HISS": 5.75, "HSE06, relaxed": 5.04}, {"member": "cell 3, site 161 (Ga3)", "note": "Its defect led to a lower form of the cell.", "r²SCAN": 5.23, "HSE06": 5.42, "DD-PBE0": 5.98, "HISS": 6.09, "HSE06, relaxed": 5.44}, {"member": "cell 3, site 95 (Ga3)", "r²SCAN": 5.03, "HSE06": 5.17, "DD-PBE0": 5.76, "HISS": 5.95, "HSE06, relaxed": 5.21}, {"member": "cell 4, site 140 (Ga4)", "r²SCAN": 6.36, "HSE06": 6.55, "DD-PBE0": 7.14, "HISS": 7.3, "HSE06, relaxed": 6.54}, {"member": "cell 4, site 73 (Ga3)", "note": "Its defect led to a lower form of the cell.", "r²SCAN": 5.77, "HSE06": 5.84, "DD-PBE0": 6.32, "HISS": 6.25, "HSE06, relaxed": 5.87}, {"member": "cell 5, site 119 (InGa2)", "r²SCAN": 6.1, "HSE06": 6.35, "DD-PBE0": 6.96, "HISS": 7.16, "HSE06, relaxed": 6.39}, {"member": "cell 5, site 147 (Ga3)", "r²SCAN": 5.59, "HSE06": 5.78, "DD-PBE0": 6.32, "HISS": 6.41, "HSE06, relaxed": 5.81}, {"member": "cell 6, site 101 (InGa2)", "r²SCAN": 4.94, "HSE06": 5.12, "DD-PBE0": 5.71, "HISS": 5.82, "HSE06, relaxed": 5.14}, {"member": "cell 6, site 141 (InGa2)", "note": "Its defect led to a lower form of the cell.", "r²SCAN": 6.34, "HSE06": 6.75, "DD-PBE0": 7.43, "HISS": 7.79, "HSE06, relaxed": 6.76}, {"member": "cell 7, site 85 (InGa2)", "r²SCAN": 5.71, "HSE06": 5.77, "DD-PBE0": 6.25, "HISS": 6.15, "HSE06, relaxed": 5.8}, {"member": "cell 7, site 94 (Ga3)", "r²SCAN": 5.4, "HSE06": 5.61, "DD-PBE0": 6.19, "HISS": 6.33, "HSE06, relaxed": 5.62}, {"member": "cell 8, site 93 (InGa2)", "r²SCAN": 6.06, "HSE06": 6.23, "DD-PBE0": 6.81, "HISS": 6.96, "HSE06, relaxed": 6.26}, {"member": "cell 8, site 99 (InGa2)", "r²SCAN": 5.47, "HSE06": 5.56, "DD-PBE0": 6.07, "HISS": 6.11, "HSE06, relaxed": 5.59}], "agreement": {"margin": 0.05, "all methods": {"on_each_member's_sign": {"agree": 16, "disagree": 0}, "on_each_pair's_order": {"agree": 104, "disagree": 8, "too_close_to_tell": 8}}, "HSE06 against r²SCAN": {"on_each_member's_sign": {"agree": 16, "disagree": 0}, "on_each_pair's_order": {"agree": 111, "disagree": 0, "too_close_to_tell": 9}, "mean_difference": 0.175, "mean_absolute_difference_as_percent_of_the_mean_size": 3.1, "mean_absolute_difference_in_changes_between_members_as_percent_of_their_mean_size": 14.2}, "DD-PBE0 against r²SCAN": {"on_each_member's_sign": {"agree": 16, "disagree": 0}, "on_each_pair's_order": {"agree": 109, "disagree": 4, "too_close_to_tell": 7}, "mean_difference": 0.736, "mean_absolute_difference_as_percent_of_the_mean_size": 13.0, "mean_absolute_difference_in_changes_between_members_as_percent_of_their_mean_size": 22.8}, "HISS against r²SCAN": {"on_each_member's_sign": {"agree": 16, "disagree": 0}, "on_each_pair's_order": {"agree": 105, "disagree": 8, "too_close_to_tell": 7}, "mean_difference": 0.842, "mean_absolute_difference_as_percent_of_the_mean_size": 14.8, "mean_absolute_difference_in_changes_between_members_as_percent_of_their_mean_size": 40.7}, "HSE06, relaxed against r²SCAN": {"on_each_member's_sign": {"agree": 16, "disagree": 0}, "on_each_pair's_order": {"agree": 112, "disagree": 0, "too_close_to_tell": 8}, "mean_difference": 0.194, "mean_absolute_difference_as_percent_of_the_mean_size": 3.4, "mean_absolute_difference_in_changes_between_members_as_percent_of_their_mean_size": 13.7}}}, {"quantity": "the formation energy at charge 0, in eV", "methods_and_checks": ["Plane-wave PAW DFT in our DFT code, in periodic amorphous cells of about 72 metal atoms that a learned potential quenched and r²SCAN relaxed. r²SCAN found the structures, and the hybrids are single points there. DD-PBE0 has 1/ε∞ of exact exchange, and HISS is a double range-separated hybrid. Each site is an O that was chosen at random, apart from its cell's others. \"HSE06, relaxed\" is no single point, but has each structure converged again in HSE06. At each charge DFT relaxed starting structures about the site. Where a first round of those gave a form of the wanted sort, with an even number of electrons, a learned potential proposed more. The lowest form of that sort was taken, which needn't be the lowest in the cell. Where hops were searched, it then settled, step by step, into any lower minimum that it reaches with its charge kept, either over less than 0.2 eV or, if that minimum is no hop away, by a way no higher than its lowest hop. The film wasn't annealed about it. At −1 it's the ion N³⁻ at the chosen O's site, or within 2.5 Å of it. At 0 that N has one hole, and at +1 it's bonded to a neighbouring O, wherever the two then lie. A lone N with two holes, or one that is bonded to several O, wasn't searched. A single hole counts as trapped if two atoms have at least 0.45 of its spin in r²SCAN, by Hirshfeld's moments. r²SCAN tends to spread a hole, and to distort the film too little about it. It may find none where a hybrid would, and the hybrids' single points may bind one too weakly. That, or a missed form, would make the correlation energy U too low. A formation energy has the Fermi level at the same method's conduction edge, counts N from ½N₂ and O from ½O₂ at rest, and has Kumagai and Oba's correction for a charge's images. A level (q/q′) is the Fermi level at which those charges' lowest forms tie. Unless they say otherwise, levels are counted from the same method's conduction edge in the perfect cell, with its atoms at rest, so a positive one is in the band. The valence edge is that cell's highest filled level, and a level under it means that the holes would rather be in the band. Two charges' forms may lie at different places, and what is calculated from both then includes the energy of that move. A site that has no such form, as one that traps nothing, has no value. At 30 sites of ten such defects in three compositions, r²SCAN's search was repeated with up to twice the starts and other random shakes. Of their 55 forms, 51 kept their energy within 0.05 eV. The other four differed by 0.3 to 0.5 eV (20 to 35% of r²SCAN's mean gap), two each way, so a search can miss a lower form. In cells four times as large, relaxed again in r²SCAN at the lower cutoff and with no new search, 55 formation energies moved by 0.13 eV, and 39 levels by 0.12 (root mean squares; both about 9% of that gap). Those of charged added O, of two holes and of two trapped electrons moved by up to 0.5. At the same structures, 16 r²SCAN levels differed in VASP by 0.04 eV, and 47 formation energies by 0.08 (root mean squares; 3 and 6% of that gap). From each method's conduction edge, 27 two-electron levels of added O, and of N, F or Cl in an O's place, lay on average 0.60 eV higher in r²SCAN than in the RPA with G₀W₀'s edge, and 0.42 higher in HSE06 (20 and 14% of G₀W₀'s gap). DD-PBE0's and HISS's differed from the RPA's by 2 and 4% of it (root mean squares). No energy or level of this defect in an amorphous film was compared with a measurement, so those and their trends with composition are unchecked. In crystals, the enthalpies of making Zn₃N₂, GaN and InN from their metals' oxides and N₂, with O₂ given off, were compared with measured ones, at 298 K and with r²SCAN's harmonic modes. HSE06's were 8% too low (0.39 eV for each N; a root mean square), which misses our bar of 0.2 eV, DD-PBE0's 8%, r²SCAN's 6% and HISS's 3%. HSE06's changes between metals were off by 22% of the measured changes, within our bar of 50%. In crystalline ZnO, the (0/−1) level's depth under the conduction edge was compared with a measured optical threshold. HSE06's was 45% too shallow (0.95 eV), which misses our bar of 0.3 eV, r²SCAN's 72%, DD-PBE0's 30% and HISS's 27%, though a threshold can overstate a level's depth. There HSE06 puts most of the neutral form's hole on N, as is observed. The level's change between oxides is unchecked. HSE06's gap of amorphous InGaZnO₄ is 21% under measured ones, and DD-PBE0's and HISS's are 8 to 9% over."], "members": [{"member": "cell 1, site 114 (Ga3)", "r²SCAN": 4.52, "HSE06": 4.59, "DD-PBE0": 4.59, "HISS": 4.65, "HSE06, relaxed": 4.59}, {"member": "cell 1, site 81 (InGa3)", "r²SCAN": 4.85, "HSE06": 4.95, "DD-PBE0": 4.97, "HISS": 5.06, "HSE06, relaxed": 4.94}, {"member": "cell 2, site 125 (Ga3)", "r²SCAN": 4.75, "HSE06": 4.82, "DD-PBE0": 4.82, "HISS": 4.87, "HSE06, relaxed": 4.82}, {"member": "cell 2, site 98 (Ga3)", "r²SCAN": 4.18, "HSE06": 4.24, "DD-PBE0": 4.24, "HISS": 4.29, "HSE06, relaxed": 4.24}, {"member": "cell 3, site 161 (Ga3)", "note": "Its defect led to a lower form of the cell.", "r²SCAN": 4.28, "HSE06": 4.38, "DD-PBE0": 4.39, "HISS": 4.48, "HSE06, relaxed": 4.37}, {"member": "cell 3, site 95 (Ga3)", "r²SCAN": 4.18, "HSE06": 4.29, "DD-PBE0": 4.31, "HISS": 4.39, "HSE06, relaxed": 4.28}, {"member": "cell 4, site 140 (Ga4)", "note": "Its own metals are Ga3.", "r²SCAN": 4.98, "HSE06": 5.05, "DD-PBE0": 5.05, "HISS": 5.1, "HSE06, relaxed": 5.05}, {"member": "cell 4, site 73 (Ga3)", "note": "Its defect led to a lower form of the cell.", "r²SCAN": 4.41, "HSE06": 4.49, "DD-PBE0": 4.5, "HISS": 4.59, "HSE06, relaxed": 4.49}, {"member": "cell 5, site 119 (InGa2)", "r²SCAN": 4.55, "HSE06": 4.61, "DD-PBE0": 4.6, "HISS": 4.65, "HSE06, relaxed": 4.6}, {"member": "cell 5, site 147 (Ga3)", "r²SCAN": 4.32, "HSE06": 4.42, "DD-PBE0": 4.43, "HISS": 4.5, "HSE06, relaxed": 4.42}, {"member": "cell 6, site 101 (InGa2)", "r²SCAN": 4.4, "HSE06": 4.47, "DD-PBE0": 4.48, "HISS": 4.56, "HSE06, relaxed": 4.47}, {"member": "cell 6, site 141 (InGa2)", "note": "Its defect led to a lower form of the cell.", "r²SCAN": 4.51, "HSE06": 4.58, "DD-PBE0": 4.59, "HISS": 4.66, "HSE06, relaxed": 4.58}, {"member": "cell 7, site 85 (InGa2)", "r²SCAN": 4.46, "HSE06": 4.53, "DD-PBE0": 4.53, "HISS": 4.58, "HSE06, relaxed": 4.52}, {"member": "cell 7, site 94 (Ga3)", "r²SCAN": 4.5, "HSE06": 4.56, "DD-PBE0": 4.56, "HISS": 4.61, "HSE06, relaxed": 4.56}, {"member": "cell 8, site 93 (InGa2)", "r²SCAN": 4.63, "HSE06": 4.68, "DD-PBE0": 4.68, "HISS": 4.72, "HSE06, relaxed": 4.68}, {"member": "cell 8, site 99 (InGa2)", "r²SCAN": 4.46, "HSE06": 4.57, "DD-PBE0": 4.59, "HISS": 4.65, "HSE06, relaxed": 4.57}], "agreement": {"margin": 0.05, "all methods": {"on_each_member's_sign": {"agree": 16, "disagree": 0}, "on_each_pair's_order": {"agree": 97, "disagree": 0, "too_close_to_tell": 23}}, "HSE06 against r²SCAN": {"on_each_member's_sign": {"agree": 16, "disagree": 0}, "on_each_pair's_order": {"agree": 101, "disagree": 0, "too_close_to_tell": 19}, "mean_difference": 0.0781, "mean_absolute_difference_as_percent_of_the_mean_size": 1.7, "mean_absolute_difference_in_changes_between_members_as_percent_of_their_mean_size": 8.6}, "DD-PBE0 against r²SCAN": {"on_each_member's_sign": {"agree": 16, "disagree": 0}, "on_each_pair's_order": {"agree": 100, "disagree": 0, "too_close_to_tell": 20}, "mean_difference": 0.0844, "mean_absolute_difference_as_percent_of_the_mean_size": 1.9, "mean_absolute_difference_in_changes_between_members_as_percent_of_their_mean_size": 12.4}, "HISS against r²SCAN": {"on_each_member's_sign": {"agree": 16, "disagree": 0}, "on_each_pair's_order": {"agree": 98, "disagree": 0, "too_close_to_tell": 22}, "mean_difference": 0.149, "mean_absolute_difference_as_percent_of_the_mean_size": 3.3, "mean_absolute_difference_in_changes_between_members_as_percent_of_their_mean_size": 19.0}, "HSE06, relaxed against r²SCAN": {"on_each_member's_sign": {"agree": 16, "disagree": 0}, "on_each_pair's_order": {"agree": 100, "disagree": 0, "too_close_to_tell": 20}, "mean_difference": 0.075, "mean_absolute_difference_as_percent_of_the_mean_size": 1.7, "mean_absolute_difference_in_changes_between_members_as_percent_of_their_mean_size": 8.3}}}, {"quantity": "the formation energy at charge −1, in eV", "methods_and_checks": ["Plane-wave PAW DFT in our DFT code, in periodic amorphous cells of about 72 metal atoms that a learned potential quenched and r²SCAN relaxed. r²SCAN found the structures, and the hybrids are single points there. DD-PBE0 has 1/ε∞ of exact exchange, and HISS is a double range-separated hybrid. Each site is an O that was chosen at random, apart from its cell's others. \"HSE06, relaxed\" is no single point, but has each structure converged again in HSE06. At each charge DFT relaxed starting structures about the site. Where a first round of those gave a form of the wanted sort, with an even number of electrons, a learned potential proposed more. The lowest form of that sort was taken, which needn't be the lowest in the cell. Where hops were searched, it then settled, step by step, into any lower minimum that it reaches with its charge kept, either over less than 0.2 eV or, if that minimum is no hop away, by a way no higher than its lowest hop. The film wasn't annealed about it. At −1 it's the ion N³⁻ at the chosen O's site, or within 2.5 Å of it. At 0 that N has one hole, and at +1 it's bonded to a neighbouring O, wherever the two then lie. A lone N with two holes, or one that is bonded to several O, wasn't searched. A single hole counts as trapped if two atoms have at least 0.45 of its spin in r²SCAN, by Hirshfeld's moments. r²SCAN tends to spread a hole, and to distort the film too little about it. It may find none where a hybrid would, and the hybrids' single points may bind one too weakly. That, or a missed form, would make the correlation energy U too low. A formation energy has the Fermi level at the same method's conduction edge, counts N from ½N₂ and O from ½O₂ at rest, and has Kumagai and Oba's correction for a charge's images. A level (q/q′) is the Fermi level at which those charges' lowest forms tie. Unless they say otherwise, levels are counted from the same method's conduction edge in the perfect cell, with its atoms at rest, so a positive one is in the band. The valence edge is that cell's highest filled level, and a level under it means that the holes would rather be in the band. Two charges' forms may lie at different places, and what is calculated from both then includes the energy of that move. A site that has no such form, as one that traps nothing, has no value. At 30 sites of ten such defects in three compositions, r²SCAN's search was repeated with up to twice the starts and other random shakes. Of their 55 forms, 51 kept their energy within 0.05 eV. The other four differed by 0.3 to 0.5 eV (20 to 35% of r²SCAN's mean gap), two each way, so a search can miss a lower form. In cells four times as large, relaxed again in r²SCAN at the lower cutoff and with no new search, 55 formation energies moved by 0.13 eV, and 39 levels by 0.12 (root mean squares; both about 9% of that gap). Those of charged added O, of two holes and of two trapped electrons moved by up to 0.5. At the same structures, 16 r²SCAN levels differed in VASP by 0.04 eV, and 47 formation energies by 0.08 (root mean squares; 3 and 6% of that gap). From each method's conduction edge, 27 two-electron levels of added O, and of N, F or Cl in an O's place, lay on average 0.60 eV higher in r²SCAN than in the RPA with G₀W₀'s edge, and 0.42 higher in HSE06 (20 and 14% of G₀W₀'s gap). DD-PBE0's and HISS's differed from the RPA's by 2 and 4% of it (root mean squares). No energy or level of this defect in an amorphous film was compared with a measurement, so those and their trends with composition are unchecked. In crystals, the enthalpies of making Zn₃N₂, GaN and InN from their metals' oxides and N₂, with O₂ given off, were compared with measured ones, at 298 K and with r²SCAN's harmonic modes. HSE06's were 8% too low (0.39 eV for each N; a root mean square), which misses our bar of 0.2 eV, DD-PBE0's 8%, r²SCAN's 6% and HISS's 3%. HSE06's changes between metals were off by 22% of the measured changes, within our bar of 50%. In crystalline ZnO, the (0/−1) level's depth under the conduction edge was compared with a measured optical threshold. HSE06's was 45% too shallow (0.95 eV), which misses our bar of 0.3 eV, r²SCAN's 72%, DD-PBE0's 30% and HISS's 27%, though a threshold can overstate a level's depth. There HSE06 puts most of the neutral form's hole on N, as is observed. The level's change between oxides is unchecked. HSE06's gap of amorphous InGaZnO₄ is 21% under measured ones, and DD-PBE0's and HISS's are 8 to 9% over."], "members": [{"member": "cell 1, site 114 (Ga3)", "note": "Its own metals are Ga4.", "r²SCAN": 3.65, "HSE06": 3.41, "DD-PBE0": 2.98, "HISS": 3.31, "HSE06, relaxed": 3.38}, {"member": "cell 1, site 81 (InGa3)", "r²SCAN": 3.33, "HSE06": 3.04, "DD-PBE0": 2.58, "HISS": 2.81, "HSE06, relaxed": 3.01}, {"member": "cell 2, site 125 (Ga3)", "r²SCAN": 4.18, "HSE06": 3.96, "DD-PBE0": 3.51, "HISS": 3.75, "HSE06, relaxed": 3.93}, {"member": "cell 2, site 98 (Ga3)", "r²SCAN": 3.84, "HSE06": 3.61, "DD-PBE0": 3.15, "HISS": 3.41, "HSE06, relaxed": 3.58}, {"member": "cell 3, site 161 (Ga3)", "note": "Its own metals are Ga4. Its defect led to a lower form of the cell.", "r²SCAN": 4.0, "HSE06": 3.72, "DD-PBE0": 3.26, "HISS": 3.52, "HSE06, relaxed": 3.69}, {"member": "cell 3, site 95 (Ga3)", "r²SCAN": 3.34, "HSE06": 3.1, "DD-PBE0": 2.62, "HISS": 2.78, "HSE06, relaxed": 3.06}, {"member": "cell 4, site 140 (Ga4)", "r²SCAN": 3.89, "HSE06": 3.66, "DD-PBE0": 3.22, "HISS": 3.54, "HSE06, relaxed": 3.63}, {"member": "cell 4, site 73 (Ga3)", "note": "Its own metals are Ga4. Its defect led to a lower form of the cell.", "r²SCAN": 3.39, "HSE06": 3.18, "DD-PBE0": 2.75, "HISS": 3.06, "HSE06, relaxed": 3.15}, {"member": "cell 5, site 119 (InGa2)", "r²SCAN": 3.81, "HSE06": 3.56, "DD-PBE0": 3.09, "HISS": 3.3, "HSE06, relaxed": 3.51}, {"member": "cell 5, site 147 (Ga3)", "note": "Its own metals are Ga4.", "r²SCAN": 2.87, "HSE06": 2.53, "DD-PBE0": 2.03, "HISS": 2.19, "HSE06, relaxed": 2.49}, {"member": "cell 6, site 101 (InGa2)", "note": "Its own metals are InGa3.", "r²SCAN": 4.08, "HSE06": 3.88, "DD-PBE0": 3.47, "HISS": 3.87, "HSE06, relaxed": 3.84}, {"member": "cell 6, site 141 (InGa2)", "note": "Its defect led to a lower form of the cell.", "r²SCAN": 3.8, "HSE06": 3.54, "DD-PBE0": 3.08, "HISS": 3.31, "HSE06, relaxed": 3.51}, {"member": "cell 7, site 85 (InGa2)", "note": "Its own metals are InGa3.", "r²SCAN": 3.18, "HSE06": 2.89, "DD-PBE0": 2.41, "HISS": 2.6, "HSE06, relaxed": 2.86}, {"member": "cell 7, site 94 (Ga3)", "r²SCAN": 4.31, "HSE06": 4.06, "DD-PBE0": 3.6, "HISS": 3.84, "HSE06, relaxed": 4.03}, {"member": "cell 8, site 93 (InGa2)", "r²SCAN": 3.87, "HSE06": 3.6, "DD-PBE0": 3.13, "HISS": 3.33, "HSE06, relaxed": 3.58}, {"member": "cell 8, site 99 (InGa2)", "note": "Its own metals are InGa3.", "r²SCAN": 3.53, "HSE06": 3.32, "DD-PBE0": 2.87, "HISS": 3.09, "HSE06, relaxed": 3.3}], "agreement": {"margin": 0.05, "all methods": {"on_each_member's_sign": {"agree": 16, "disagree": 0}, "on_each_pair's_order": {"agree": 103, "disagree": 1, "too_close_to_tell": 16}}, "HSE06 against r²SCAN": {"on_each_member's_sign": {"agree": 16, "disagree": 0}, "on_each_pair's_order": {"agree": 111, "disagree": 0, "too_close_to_tell": 9}, "mean_difference": -0.251, "mean_absolute_difference_as_percent_of_the_mean_size": 6.8, "mean_absolute_difference_in_changes_between_members_as_percent_of_their_mean_size": 9.2}, "DD-PBE0 against r²SCAN": {"on_each_member's_sign": {"agree": 16, "disagree": 0}, "on_each_pair's_order": {"agree": 108, "disagree": 0, "too_close_to_tell": 12}, "mean_difference": -0.708, "mean_absolute_difference_as_percent_of_the_mean_size": 19.2, "mean_absolute_difference_in_changes_between_members_as_percent_of_their_mean_size": 13.9}, "HISS against r²SCAN": {"on_each_member's_sign": {"agree": 16, "disagree": 0}, "on_each_pair's_order": {"agree": 103, "disagree": 1, "too_close_to_tell": 16}, "mean_difference": -0.46, "mean_absolute_difference_as_percent_of_the_mean_size": 12.5, "mean_absolute_difference_in_changes_between_members_as_percent_of_their_mean_size": 28.6}, "HSE06, relaxed against r²SCAN": {"on_each_member's_sign": {"agree": 16, "disagree": 0}, "on_each_pair's_order": {"agree": 112, "disagree": 0, "too_close_to_tell": 8}, "mean_difference": -0.282, "mean_absolute_difference_as_percent_of_the_mean_size": 7.7, "mean_absolute_difference_in_changes_between_members_as_percent_of_their_mean_size": 9.5}}}, {"quantity": "the energy of filling the same site's vacancy from ½N₂, from charge 0 to −1, with electrons at the conduction edge, in eV", "methods_and_checks": ["Plane-wave PAW DFT in our DFT code, in periodic amorphous cells of about 72 metal atoms that a learned potential quenched and r²SCAN relaxed. r²SCAN found the structures, and the hybrids are single points there. DD-PBE0 has 1/ε∞ of exact exchange, and HISS is a double range-separated hybrid. Each site is an O that was chosen at random, apart from its cell's others. \"HSE06, relaxed\" is no single point, but has each structure converged again in HSE06. At each charge DFT relaxed starting structures about the site. Where a first round of those gave a form of the wanted sort, with an even number of electrons, a learned potential proposed more. The lowest form of that sort was taken, which needn't be the lowest in the cell. Where hops were searched, it then settled, step by step, into any lower minimum that it reaches with its charge kept, either over less than 0.2 eV or, if that minimum is no hop away, by a way no higher than its lowest hop. The film wasn't annealed about it. At −1 it's the ion N³⁻ at the chosen O's site, or within 2.5 Å of it. At 0 that N has one hole, and at +1 it's bonded to a neighbouring O, wherever the two then lie. A lone N with two holes, or one that is bonded to several O, wasn't searched. A single hole counts as trapped if two atoms have at least 0.45 of its spin in r²SCAN, by Hirshfeld's moments. r²SCAN tends to spread a hole, and to distort the film too little about it. It may find none where a hybrid would, and the hybrids' single points may bind one too weakly. That, or a missed form, would make the correlation energy U too low. A formation energy has the Fermi level at the same method's conduction edge, counts N from ½N₂ and O from ½O₂ at rest, and has Kumagai and Oba's correction for a charge's images. A level (q/q′) is the Fermi level at which those charges' lowest forms tie. Unless they say otherwise, levels are counted from the same method's conduction edge in the perfect cell, with its atoms at rest, so a positive one is in the band. The valence edge is that cell's highest filled level, and a level under it means that the holes would rather be in the band. Two charges' forms may lie at different places, and what is calculated from both then includes the energy of that move. A site that has no such form, as one that traps nothing, has no value. At 30 sites of ten such defects in three compositions, r²SCAN's search was repeated with up to twice the starts and other random shakes. Of their 55 forms, 51 kept their energy within 0.05 eV. The other four differed by 0.3 to 0.5 eV (20 to 35% of r²SCAN's mean gap), two each way, so a search can miss a lower form. In cells four times as large, relaxed again in r²SCAN at the lower cutoff and with no new search, 55 formation energies moved by 0.13 eV, and 39 levels by 0.12 (root mean squares; both about 9% of that gap). Those of charged added O, of two holes and of two trapped electrons moved by up to 0.5. At the same structures, 16 r²SCAN levels differed in VASP by 0.04 eV, and 47 formation energies by 0.08 (root mean squares; 3 and 6% of that gap). From each method's conduction edge, 27 two-electron levels of added O, and of N, F or Cl in an O's place, lay on average 0.60 eV higher in r²SCAN than in the RPA with G₀W₀'s edge, and 0.42 higher in HSE06 (20 and 14% of G₀W₀'s gap). DD-PBE0's and HISS's differed from the RPA's by 2 and 4% of it (root mean squares). No energy or level of this defect in an amorphous film was compared with a measurement, so those and their trends with composition are unchecked. In crystals, the enthalpies of making Zn₃N₂, GaN and InN from their metals' oxides and N₂, with O₂ given off, were compared with measured ones, at 298 K and with r²SCAN's harmonic modes. HSE06's were 8% too low (0.39 eV for each N; a root mean square), which misses our bar of 0.2 eV, DD-PBE0's 8%, r²SCAN's 6% and HISS's 3%. HSE06's changes between metals were off by 22% of the measured changes, within our bar of 50%. In crystalline ZnO, the (0/−1) level's depth under the conduction edge was compared with a measured optical threshold. HSE06's was 45% too shallow (0.95 eV), which misses our bar of 0.3 eV, r²SCAN's 72%, DD-PBE0's 30% and HISS's 27%, though a threshold can overstate a level's depth. There HSE06 puts most of the neutral form's hole on N, as is observed. The level's change between oxides is unchecked. HSE06's gap of amorphous InGaZnO₄ is 21% under measured ones, and DD-PBE0's and HISS's are 8 to 9% over."], "members": [{"member": "cell 1, site 114 (Ga3)", "r²SCAN": -0.35, "HSE06": -0.43, "DD-PBE0": -0.98, "HISS": -0.99, "HSE06, relaxed": -0.46}, {"member": "cell 1, site 81 (InGa3)", "r²SCAN": -0.67, "HSE06": -0.72, "DD-PBE0": -1.26, "HISS": -1.27, "HSE06, relaxed": -0.75}, {"member": "cell 2, site 125 (Ga3)", "r²SCAN": 0.38, "HSE06": 0.3, "DD-PBE0": -0.25, "HISS": -0.3, "HSE06, relaxed": 0.27}, {"member": "cell 2, site 98 (Ga3)", "r²SCAN": -0.1, "HSE06": -0.2, "DD-PBE0": -0.8, "HISS": -0.89, "HSE06, relaxed": -0.23}, {"member": "cell 3, site 95 (Ga3)", "r²SCAN": -0.98, "HSE06": -1.05, "DD-PBE0": -1.65, "HISS": -1.84, "HSE06, relaxed": -1.09}, {"member": "cell 4, site 140 (Ga4)", "r²SCAN": -0.08, "HSE06": -0.13, "DD-PBE0": -0.67, "HISS": -0.64, "HSE06, relaxed": -0.15}, {"member": "cell 5, site 119 (InGa2)", "r²SCAN": -0.47, "HSE06": -0.56, "DD-PBE0": -1.13, "HISS": -1.29, "HSE06, relaxed": -0.6}, {"member": "cell 5, site 147 (Ga3)", "r²SCAN": -1.69, "HSE06": -1.87, "DD-PBE0": -2.47, "HISS": -2.61, "HSE06, relaxed": -1.91}, {"member": "cell 6, site 101 (InGa2)", "r²SCAN": 0.26, "HSE06": 0.26, "DD-PBE0": -0.22, "HISS": -0.04, "HSE06, relaxed": 0.22}, {"member": "cell 7, site 85 (InGa2)", "r²SCAN": -1.0, "HSE06": -1.04, "DD-PBE0": -1.56, "HISS": -1.6, "HSE06, relaxed": -1.07}, {"member": "cell 7, site 94 (Ga3)", "r²SCAN": -0.2, "HSE06": -0.22, "DD-PBE0": -0.77, "HISS": -0.83, "HSE06, relaxed": -0.26}, {"member": "cell 8, site 93 (InGa2)", "r²SCAN": -0.3, "HSE06": -0.47, "DD-PBE0": -1.08, "HISS": -1.29, "HSE06, relaxed": -0.49}, {"member": "cell 8, site 99 (InGa2)", "r²SCAN": -0.69, "HSE06": -0.77, "DD-PBE0": -1.34, "HISS": -1.45, "HSE06, relaxed": -0.8}], "agreement": {"margin": 0.05, "all methods": {"on_each_member's_sign": {"agree": 11, "disagree": 2}, "on_each_pair's_order": {"agree": 69, "disagree": 2, "too_close_to_tell": 7}}, "HSE06 against r²SCAN": {"on_each_member's_sign": {"agree": 13, "disagree": 0}, "on_each_pair's_order": {"agree": 72, "disagree": 0, "too_close_to_tell": 6}, "mean_difference": -0.0777, "mean_absolute_difference_as_percent_of_the_mean_size": 14.1, "mean_absolute_difference_in_changes_between_members_as_percent_of_their_mean_size": 9.0}, "DD-PBE0 against r²SCAN": {"on_each_member's_sign": {"agree": 11, "disagree": 2}, "on_each_pair's_order": {"agree": 71, "disagree": 0, "too_close_to_tell": 7}, "mean_difference": -0.638, "mean_absolute_difference_as_percent_of_the_mean_size": 115.6, "mean_absolute_difference_in_changes_between_members_as_percent_of_their_mean_size": 15.2}, "HISS against r²SCAN": {"on_each_member's_sign": {"agree": 11, "disagree": 1, "too_close_to_tell": 1}, "on_each_pair's_order": {"agree": 69, "disagree": 2, "too_close_to_tell": 7}, "mean_difference": -0.704, "mean_absolute_difference_as_percent_of_the_mean_size": 127.6, "mean_absolute_difference_in_changes_between_members_as_percent_of_their_mean_size": 32.1}, "HSE06, relaxed against r²SCAN": {"on_each_member's_sign": {"agree": 13, "disagree": 0}, "on_each_pair's_order": {"agree": 72, "disagree": 0, "too_close_to_tell": 6}, "mean_difference": -0.11, "mean_absolute_difference_as_percent_of_the_mean_size": 19.9, "mean_absolute_difference_in_changes_between_members_as_percent_of_their_mean_size": 8.8}}}, {"quantity": "the energy of filling the same site's vacancy from ½N₂, from charge +2 to −1, with electrons at the conduction edge, in eV", "methods_and_checks": ["Plane-wave PAW DFT in our DFT code, in periodic amorphous cells of about 72 metal atoms that a learned potential quenched and r²SCAN relaxed. r²SCAN found the structures, and the hybrids are single points there. DD-PBE0 has 1/ε∞ of exact exchange, and HISS is a double range-separated hybrid. Each site is an O that was chosen at random, apart from its cell's others. \"HSE06, relaxed\" is no single point, but has each structure converged again in HSE06. At each charge DFT relaxed starting structures about the site. Where a first round of those gave a form of the wanted sort, with an even number of electrons, a learned potential proposed more. The lowest form of that sort was taken, which needn't be the lowest in the cell. Where hops were searched, it then settled, step by step, into any lower minimum that it reaches with its charge kept, either over less than 0.2 eV or, if that minimum is no hop away, by a way no higher than its lowest hop. The film wasn't annealed about it. At −1 it's the ion N³⁻ at the chosen O's site, or within 2.5 Å of it. At 0 that N has one hole, and at +1 it's bonded to a neighbouring O, wherever the two then lie. A lone N with two holes, or one that is bonded to several O, wasn't searched. A single hole counts as trapped if two atoms have at least 0.45 of its spin in r²SCAN, by Hirshfeld's moments. r²SCAN tends to spread a hole, and to distort the film too little about it. It may find none where a hybrid would, and the hybrids' single points may bind one too weakly. That, or a missed form, would make the correlation energy U too low. A formation energy has the Fermi level at the same method's conduction edge, counts N from ½N₂ and O from ½O₂ at rest, and has Kumagai and Oba's correction for a charge's images. A level (q/q′) is the Fermi level at which those charges' lowest forms tie. Unless they say otherwise, levels are counted from the same method's conduction edge in the perfect cell, with its atoms at rest, so a positive one is in the band. The valence edge is that cell's highest filled level, and a level under it means that the holes would rather be in the band. Two charges' forms may lie at different places, and what is calculated from both then includes the energy of that move. A site that has no such form, as one that traps nothing, has no value. At 30 sites of ten such defects in three compositions, r²SCAN's search was repeated with up to twice the starts and other random shakes. Of their 55 forms, 51 kept their energy within 0.05 eV. The other four differed by 0.3 to 0.5 eV (20 to 35% of r²SCAN's mean gap), two each way, so a search can miss a lower form. In cells four times as large, relaxed again in r²SCAN at the lower cutoff and with no new search, 55 formation energies moved by 0.13 eV, and 39 levels by 0.12 (root mean squares; both about 9% of that gap). Those of charged added O, of two holes and of two trapped electrons moved by up to 0.5. At the same structures, 16 r²SCAN levels differed in VASP by 0.04 eV, and 47 formation energies by 0.08 (root mean squares; 3 and 6% of that gap). From each method's conduction edge, 27 two-electron levels of added O, and of N, F or Cl in an O's place, lay on average 0.60 eV higher in r²SCAN than in the RPA with G₀W₀'s edge, and 0.42 higher in HSE06 (20 and 14% of G₀W₀'s gap). DD-PBE0's and HISS's differed from the RPA's by 2 and 4% of it (root mean squares). No energy or level of this defect in an amorphous film was compared with a measurement, so those and their trends with composition are unchecked. In crystals, the enthalpies of making Zn₃N₂, GaN and InN from their metals' oxides and N₂, with O₂ given off, were compared with measured ones, at 298 K and with r²SCAN's harmonic modes. HSE06's were 8% too low (0.39 eV for each N; a root mean square), which misses our bar of 0.2 eV, DD-PBE0's 8%, r²SCAN's 6% and HISS's 3%. HSE06's changes between metals were off by 22% of the measured changes, within our bar of 50%. In crystalline ZnO, the (0/−1) level's depth under the conduction edge was compared with a measured optical threshold. HSE06's was 45% too shallow (0.95 eV), which misses our bar of 0.3 eV, r²SCAN's 72%, DD-PBE0's 30% and HISS's 27%, though a threshold can overstate a level's depth. There HSE06 puts most of the neutral form's hole on N, as is observed. The level's change between oxides is unchecked. HSE06's gap of amorphous InGaZnO₄ is 21% under measured ones, and DD-PBE0's and HISS's are 8 to 9% over."], "members": [{"member": "cell 1, site 114 (Ga3)", "r²SCAN": 0.83, "HSE06": 0.31, "DD-PBE0": -1.17, "HISS": -0.86, "HSE06, relaxed": 0.24}, {"member": "cell 1, site 81 (InGa3)", "r²SCAN": -0.53, "HSE06": -1.05, "DD-PBE0": -2.6, "HISS": -2.4, "HSE06, relaxed": -1.12}, {"member": "cell 2, site 125 (Ga3)", "r²SCAN": -1.09, "HSE06": -1.65, "DD-PBE0": -3.2, "HISS": -3.12, "HSE06, relaxed": -1.73}, {"member": "cell 2, site 98 (Ga3)", "r²SCAN": 0.84, "HSE06": 0.31, "DD-PBE0": -1.23, "HISS": -1.07, "HSE06, relaxed": 0.25}, {"member": "cell 3, site 95 (Ga3)", "r²SCAN": -2.1, "HSE06": -2.79, "DD-PBE0": -4.4, "HISS": -4.55, "HSE06, relaxed": -2.85}, {"member": "cell 4, site 140 (Ga4)", "r²SCAN": 0.61, "HSE06": 0.16, "DD-PBE0": -1.3, "HISS": -0.85, "HSE06, relaxed": 0.07}, {"member": "cell 5, site 119 (InGa2)", "r²SCAN": -2.17, "HSE06": -2.74, "DD-PBE0": -4.25, "HISS": -4.12, "HSE06, relaxed": -2.86}, {"member": "cell 5, site 147 (Ga3)", "r²SCAN": -1.75, "HSE06": -2.41, "DD-PBE0": -4.01, "HISS": -3.96, "HSE06, relaxed": -2.56}, {"member": "cell 6, site 101 (InGa2)", "r²SCAN": -0.96, "HSE06": -1.51, "DD-PBE0": -2.99, "HISS": -2.65, "HSE06, relaxed": -1.61}, {"member": "cell 7, site 85 (InGa2)", "r²SCAN": -1.43, "HSE06": -1.94, "DD-PBE0": -3.44, "HISS": -3.25, "HSE06, relaxed": -2.04}, {"member": "cell 7, site 94 (Ga3)", "r²SCAN": 0.24, "HSE06": -0.22, "DD-PBE0": -1.69, "HISS": -1.33, "HSE06, relaxed": -0.32}, {"member": "cell 8, site 93 (InGa2)", "r²SCAN": -1.79, "HSE06": -2.34, "DD-PBE0": -3.92, "HISS": -3.89, "HSE06, relaxed": -2.43}], "agreement": {"margin": 0.05, "all methods": {"on_each_member's_sign": {"agree": 8, "disagree": 4}, "on_each_pair's_order": {"agree": 61, "disagree": 2, "too_close_to_tell": 3}}, "HSE06 against r²SCAN": {"on_each_member's_sign": {"agree": 11, "disagree": 1}, "on_each_pair's_order": {"agree": 63, "disagree": 0, "too_close_to_tell": 3}, "mean_difference": -0.547, "mean_absolute_difference_as_percent_of_the_mean_size": 45.8, "mean_absolute_difference_in_changes_between_members_as_percent_of_their_mean_size": 5.8}, "DD-PBE0 against r²SCAN": {"on_each_member's_sign": {"agree": 8, "disagree": 4}, "on_each_pair's_order": {"agree": 63, "disagree": 1, "too_close_to_tell": 2}, "mean_difference": -2.08, "mean_absolute_difference_as_percent_of_the_mean_size": 173.6, "mean_absolute_difference_in_changes_between_members_as_percent_of_their_mean_size": 9.9}, "HISS against r²SCAN": {"on_each_member's_sign": {"agree": 8, "disagree": 4}, "on_each_pair's_order": {"agree": 61, "disagree": 2, "too_close_to_tell": 3}, "mean_difference": -1.9, "mean_absolute_difference_as_percent_of_the_mean_size": 158.6, "mean_absolute_difference_in_changes_between_members_as_percent_of_their_mean_size": 24.3}, "HSE06, relaxed against r²SCAN": {"on_each_member's_sign": {"agree": 11, "disagree": 1}, "on_each_pair's_order": {"agree": 63, "disagree": 0, "too_close_to_tell": 3}, "mean_difference": -0.638, "mean_absolute_difference_as_percent_of_the_mean_size": 53.4, "mean_absolute_difference_in_changes_between_members_as_percent_of_their_mean_size": 6.6}}}]}